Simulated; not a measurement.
{"material": "W in Ir at 600 K", "family": "solutes at the grain boundaries of liners, plugs and other chip metals", "design": {"metal": "Ir", "solute": "W", "kelvin": 600}, "subject": "A solute's segregation to high-angle grain boundaries of a metal", "method": "The DFT code: r²SCAN with PAW at 420 eV and Gaussian smearing of 0.2 eV, extrapolated to none, with spin where the host is Co, and a starting spin on solutes that may keep one. One solute lies in a crystal of 96 to 128 atoms, or at one of three high-angle boundaries in a periodic bicrystal of 80 to 112. The learned potential PET-OMat (or PET-MAD, for Ti, and for O and F in Co, Mo and W) picks up to four sites at each, and DFT relaxes them. The boundaries' widths, the harmonic vibrations and the thermal expansion come from such a potential. White and Coghlan's isotherm combines the sites. Each energy is corrected, from DFT's stress, for the strain that the cell would release if the grain could swell or the boundary widen. The boundary's stiffness is the potential's.", "check_against_measurements": {"summary": "No usable free energy of one solute was found measured in any of these metals, so the checks are on others. On fourteen pairs in Cu, Ni, Al, Pt and Nb, the change between two solutes was 0.28 eV off, against 0.46 for predicting no change, and on ten in Fe it was 0.55 against 0.35, mostly since P and S were 1.1 and 0.7 eV too strong, with nearly every large change in the right direction. The measured values were about 0.6 of ours, so the error grows with the strength. Four pairs in hcp metals were checked, which is too few for a verdict. Ca and Y in Mg (−0.37 and −0.25 eV) were near the −0.32 and −0.27 that we derived from single boundaries' profiles (Mouhib 2024, whose own value from the peak is about −0.16, and Robson 2016). Co and Cr in Zr were too strong by 1.2 and 0.5 eV, against tracer diffusion's −0.07 and 0 (Corvalán Moya 2007), and the cause is unchecked. In an as-grown Ru film, which needn't be at equilibrium, one impurity that segregates in our calculation wasn't enriched at the boundaries (Wang and co-workers). Nothing checks the deepest site or the added volume, and the clean boundaries' energies, which the reports print, failed a check against hot metals, by threefold in W and Mo.", "properties": {"free energy of segregation to the boundaries": {"bar": "unchecked", "least_change_taken_as_resolved": "0.7 eV"}}, "failed": {"a clean boundary's energy": "an error in a change of 0.60 in the logarithm, against a bar of 0.30 and 0.50 for predicting no change"}}, "limits": "Three ordered boundaries stand for a polycrystal's. The sites fill independently, so solutes neither attract nor repel one another, beyond their own images 5 to 10 Å away. Whether the solute would dissolve or precipitate isn't tested. A site is set aside if the boundary rebuilds around it and stays so without the solute. In the small cell one grain can slide about 1 Å towards a solute. Such sites are kept, and their number is rough. A solute with no preference comes out near −0.05 eV, since the sites that are counted can make several monolayers. The boundaries in Ti, hcp Co and Au include twins or other boundaries of low energy, since some that are more general rebuild in the potential. r²SCAN in the DFT code gives hcp Co a fault of −75 mJ/m², against a measured 27 (Korner 1983), and magnetises Pd, which is held nonmagnetic here. The causes are unchecked. A solute with spin starts from one state in each cell, and no lower one is sought. In test cells of non-magnetic metals, of which only Cu's had a grain boundary, other starts lowered none by more than 0.13 eV, except Co in Au (0.7 eV). At the twist boundaries of Ti and hcp Co, the k-mesh lacks some of the cell's symmetry along its long axis, which the DFT code may warn of. The effect wasn't measured.", "values": [{"property": "volume that one dissolved atom adds", "value": 1.332, "unit": "Å³"}, {"property": "free energy of segregation to the boundaries", "value": -0.195, "unit": "eV"}, {"property": "segregation energy at the deepest site that was calculated", "value": -0.282, "unit": "eV"}], "free_energy_of_segregation_eV_by_kelvin": {"400": -0.212, "500": -0.203, "600": -0.195, "700": -0.187, "800": -0.181, "900": -0.175}, "report": "Ir is fcc here, with a = 3.844 Å and a bulk modulus of 377 GPa.\nIn the grain, W (in place of one Ir, 12 neighbours at 2.70 Å and the next at 3.85) changes the volume by +1.33 Å³, or +9% of one Ir atom's. The learned potential PET-OMat relaxed that cell, and r²SCAN's forces on it were too small to ask for a further step.\nThe energy to move one W from the grain to each site, without vibrations, so that a negative one attracts it. The learned potential PET-OMat picked and first relaxed these sites, and r²SCAN in the DFT code relaxed them further wherever its forces asked for that. A site's number names a place in that clean boundary, and is the same for every solute in this metal. Its count can take in other sites that are nearly alike.\n  Σ5(210) tilt, clean 1.67 J/m² at 0 K:\n    -0.16 eV, counted as 6.1 sites/nm² (in place of one Ir, 0.1 Å from site 7, 12 neighbours at 2.58–2.80 Å and the next at 3.72)\n    -0.10 eV, counted as 6.1 sites/nm² (in place of one Ir, 0.1 Å from site 6, 12 neighbours at 2.60–2.85 Å and the next at 3.74)\n    +0.08 eV, counted as 6.1 sites/nm² (in place of one Ir, 0.1 Å from site 8, with like sites only 2.69 Å apart, 12 neighbours at 2.64–2.74 Å and the next at 3.77)\n  Σ9(221) tilt, clean 1.33 J/m² at 0 K:\n    -0.28 eV, counted as 9.0 sites/nm² (in place of one Ir, 0.1 Å from site 6, with like sites only 2.70 Å apart, 12 neighbours at 2.63–2.76 Å and the next at 3.79)\n    +0.08 eV, counted as 9.0 sites/nm² (in place of one Ir, 0.0 Å from site 5, with like sites only 2.72 Å apart, 12 neighbours at 2.66–2.73 Å and the next at 3.79)\n    +0.14 eV, counted as 9.0 sites/nm² (in place of one Ir, 0.0 Å from site 4, with like sites only 2.72 Å apart, 11 neighbours at 2.67–2.73 Å and the next at 3.81)\n  Σ5(100) twist, clean 1.35 J/m² at 0 K:\n    -0.24 eV, counted as 21.7 sites/nm² (in place of one Ir, 0.1 Å from site 3, with like sites only 2.70 Å apart, 12 neighbours at 2.63–2.79 Å and the next at 3.80)\n    +0.22 eV, counted as 21.7 sites/nm² (in place of one Ir, 0.0 Å from site 1, with like sites only 2.50 Å apart, 10 neighbours at 2.49–2.78 Å and the next at 3.44)\n    +0.22 eV, counted as 5.4 sites/nm² (in place of one Ir, 0.1 Å from site 2, 12 neighbours at 2.73–2.85 Å and the next at 3.82)\nTo the three boundaries together, at 600 K and a quarter of a monolayer, the free energy of segregation is -0.19 eV. It would be -0.23 without the vibrations and thermal expansion, which are the learned potential's, on the structures that it relaxed.\nThe isotherm gives every solute a lone atom's energy, even on neighbouring sites. If only every second one could fill where like sites are marked as close, and no site but those listed, the free energy would be -0.16 eV.", "cells": [{"cell": "clean grain", "k_mesh": [6, 6, 6], "energy_eV": -1290461.7079003535, "stress_GPa": [[-0.1337, -0.0, -0.0], [-0.0, -0.1337, 0.0], [-0.0, 0.0, -0.1337]], "total_site_moment_bohr_magnetons": 0.0, "start_made_by": "the ideal lattice", "start_angstrom": {"symbols": ["Ir", "Ir", "Ir", "Ir", "Ir", "Ir", "Ir", "Ir", "Ir", "Ir", "Ir", "Ir", "Ir", "Ir", "Ir", "Ir", "Ir", "Ir", "Ir", "Ir", "Ir", "Ir", "Ir", "Ir", "Ir", "Ir", "Ir", "Ir", "Ir", "Ir", "Ir", "Ir", "Ir", "Ir", "Ir", "Ir", "Ir", "Ir", "Ir", "Ir", "Ir", "Ir", "Ir", "Ir", "Ir", "Ir", "Ir", "Ir", "Ir", "Ir", "Ir", "Ir", "Ir", "Ir", "Ir", "Ir", "Ir", "Ir", "Ir", "Ir", "Ir", "Ir", "Ir", "Ir", "Ir", "Ir", "Ir", "Ir", "Ir", "Ir", "Ir", "Ir", "Ir", "Ir", "Ir", "Ir", "Ir", "Ir", "Ir", "Ir", "Ir", "Ir", "Ir", "Ir", "Ir", "Ir", "Ir", "Ir", "Ir", "Ir", "Ir", "Ir", "Ir", "Ir", "Ir", "Ir", "Ir", "Ir", "Ir", "Ir", "Ir", "Ir", "Ir", "Ir", "Ir", "Ir", "Ir", "Ir"], "cell": [[11.5329, 0.0, 0.0], [0.0, 11.5329, 0.0], [0.0, 0.0, 11.5329]], "positions": [[0.0, 0.0, 0.0], [0.0, 1.92215, 1.92215], [1.92215, 0.0, 1.92215], [1.92215, 1.92215, 0.0], [0.0, 0.0, 3.8443], [0.0, 1.92215, 5.76645], [1.92215, 0.0, 5.76645], [1.92215, 1.92215, 3.8443], [0.0, 0.0, 7.6886], [0.0, 1.92215, 9.61075], [1.92215, 0.0, 9.61075], [1.92215, 1.92215, 7.6886], [0.0, 3.8443, 0.0], [0.0, 5.76645, 1.92215], [1.92215, 3.8443, 1.92215], [1.92215, 5.76645, 0.0], [0.0, 3.8443, 3.8443], [0.0, 5.76645, 5.76645], [1.92215, 3.8443, 5.76645], [1.92215, 5.76645, 3.8443], [0.0, 3.8443, 7.6886], [0.0, 5.76645, 9.61075], [1.92215, 3.8443, 9.61075], [1.92215, 5.76645, 7.6886], [0.0, 7.6886, 0.0], [0.0, 9.61075, 1.92215], [1.92215, 7.6886, 1.92215], [1.92215, 9.61075, 0.0], [0.0, 7.6886, 3.8443], [0.0, 9.61075, 5.76645], [1.92215, 7.6886, 5.76645], [1.92215, 9.61075, 3.8443], [0.0, 7.6886, 7.6886], [0.0, 9.61075, 9.61075], [1.92215, 7.6886, 9.61075], [1.92215, 9.61075, 7.6886], [3.8443, 0.0, 0.0], [3.8443, 1.92215, 1.92215], [5.76645, 0.0, 1.92215], [5.76645, 1.92215, 0.0], [3.8443, 0.0, 3.8443], [3.8443, 1.92215, 5.76645], [5.76645, 0.0, 5.76645], [5.76645, 1.92215, 3.8443], [3.8443, 0.0, 7.6886], [3.8443, 1.92215, 9.61075], [5.76645, 0.0, 9.61075], [5.76645, 1.92215, 7.6886], [3.8443, 3.8443, 0.0], [3.8443, 5.76645, 1.92215], [5.76645, 3.8443, 1.92215], [5.76645, 5.76645, 0.0], [3.8443, 3.8443, 3.8443], [3.8443, 5.76645, 5.76645], [5.76645, 3.8443, 5.76645], [5.76645, 5.76645, 3.8443], [3.8443, 3.8443, 7.6886], [3.8443, 5.76645, 9.61075], [5.76645, 3.8443, 9.61075], [5.76645, 5.76645, 7.6886], [3.8443, 7.6886, 0.0], [3.8443, 9.61075, 1.92215], [5.76645, 7.6886, 1.92215], [5.76645, 9.61075, 0.0], [3.8443, 7.6886, 3.8443], [3.8443, 9.61075, 5.76645], [5.76645, 7.6886, 5.76645], [5.76645, 9.61075, 3.8443], [3.8443, 7.6886, 7.6886], [3.8443, 9.61075, 9.61075], [5.76645, 7.6886, 9.61075], [5.76645, 9.61075, 7.6886], [7.6886, 0.0, 0.0], [7.6886, 1.92215, 1.92215], [9.61075, 0.0, 1.92215], [9.61075, 1.92215, 0.0], [7.6886, 0.0, 3.8443], [7.6886, 1.92215, 5.76645], [9.61075, 0.0, 5.76645], [9.61075, 1.92215, 3.8443], [7.6886, 0.0, 7.6886], [7.6886, 1.92215, 9.61075], [9.61075, 0.0, 9.61075], [9.61075, 1.92215, 7.6886], [7.6886, 3.8443, 0.0], [7.6886, 5.76645, 1.92215], [9.61075, 3.8443, 1.92215], [9.61075, 5.76645, 0.0], [7.6886, 3.8443, 3.8443], [7.6886, 5.76645, 5.76645], [9.61075, 3.8443, 5.76645], [9.61075, 5.76645, 3.8443], [7.6886, 3.8443, 7.6886], [7.6886, 5.76645, 9.61075], [9.61075, 3.8443, 9.61075], [9.61075, 5.76645, 7.6886], [7.6886, 7.6886, 0.0], [7.6886, 9.61075, 1.92215], [9.61075, 7.6886, 1.92215], [9.61075, 9.61075, 0.0], [7.6886, 7.6886, 3.8443], [7.6886, 9.61075, 5.76645], [9.61075, 7.6886, 5.76645], [9.61075, 9.61075, 3.8443], [7.6886, 7.6886, 7.6886], [7.6886, 9.61075, 9.61075], [9.61075, 7.6886, 9.61075], [9.61075, 9.61075, 7.6886]]}, "relaxed_by_dft_angstrom": {"symbols": ["Ir", "Ir", "Ir", "Ir", "Ir", "Ir", "Ir", "Ir", "Ir", "Ir", "Ir", "Ir", "Ir", "Ir", "Ir", "Ir", "Ir", "Ir", "Ir", "Ir", "Ir", "Ir", "Ir", "Ir", "Ir", "Ir", "Ir", "Ir", "Ir", "Ir", "Ir", "Ir", "Ir", "Ir", "Ir", "Ir", "Ir", "Ir", "Ir", "Ir", "Ir", "Ir", "Ir", "Ir", "Ir", "Ir", "Ir", "Ir", "Ir", "Ir", "Ir", "Ir", "Ir", "Ir", "Ir", "Ir", "Ir", "Ir", "Ir", "Ir", "Ir", "Ir", "Ir", "Ir", "Ir", "Ir", "Ir", "Ir", "Ir", "Ir", "Ir", "Ir", "Ir", "Ir", "Ir", "Ir", "Ir", "Ir", "Ir", "Ir", "Ir", "Ir", "Ir", "Ir", "Ir", "Ir", "Ir", "Ir", "Ir", "Ir", "Ir", "Ir", "Ir", "Ir", "Ir", "Ir", "Ir", "Ir", "Ir", "Ir", "Ir", "Ir", "Ir", "Ir", "Ir", "Ir", "Ir", "Ir"], "cell": [[11.5329, 0.0, 0.0], [0.0, 11.5329, 0.0], [0.0, 0.0, 11.5329]], "positions": [[-0.0, -0.0, -0.0], [-0.0, 1.92215, 1.92215], [1.92215, -0.0, 1.92215], [1.92215, 1.92215, -0.0], [-0.0, -0.0, 3.8443], [-0.0, 1.92215, 5.76645], [1.92215, -0.0, 5.76645], [1.92215, 1.92215, 3.8443], [-0.0, -0.0, 7.6886], [-0.0, 1.92215, 9.61075], [1.92215, -0.0, 9.61075], [1.92215, 1.92215, 7.6886], [-0.0, 3.8443, -0.0], [-0.0, 5.76645, 1.92215], [1.92215, 3.8443, 1.92215], [1.92215, 5.76645, -0.0], [-0.0, 3.8443, 3.8443], [-0.0, 5.76645, 5.76645], [1.92215, 3.8443, 5.76645], [1.92215, 5.76645, 3.8443], [-0.0, 3.8443, 7.6886], [-0.0, 5.76645, 9.61075], [1.92215, 3.8443, 9.61075], [1.92215, 5.76645, 7.6886], [-0.0, 7.6886, -0.0], [-0.0, 9.61075, 1.92215], [1.92215, 7.6886, 1.92215], [1.92215, 9.61075, -0.0], [-0.0, 7.6886, 3.8443], [-0.0, 9.61075, 5.76645], [1.92215, 7.6886, 5.76645], [1.92215, 9.61075, 3.8443], [-0.0, 7.6886, 7.6886], [-0.0, 9.61075, 9.61075], [1.92215, 7.6886, 9.61075], [1.92215, 9.61075, 7.6886], [3.8443, -0.0, -0.0], [3.8443, 1.92215, 1.92215], [5.76645, -0.0, 1.92215], [5.76645, 1.92215, -0.0], [3.8443, -0.0, 3.8443], [3.8443, 1.92215, 5.76645], [5.76645, -0.0, 5.76645], [5.76645, 1.92215, 3.8443], [3.8443, -0.0, 7.6886], [3.8443, 1.92215, 9.61075], [5.76645, -0.0, 9.61075], [5.76645, 1.92215, 7.6886], [3.8443, 3.8443, -0.0], [3.8443, 5.76645, 1.92215], [5.76645, 3.8443, 1.92215], [5.76645, 5.76645, -0.0], [3.8443, 3.8443, 3.8443], [3.8443, 5.76645, 5.76645], [5.76645, 3.8443, 5.76645], [5.76645, 5.76645, 3.8443], [3.8443, 3.8443, 7.6886], [3.8443, 5.76645, 9.61075], [5.76645, 3.8443, 9.61075], [5.76645, 5.76645, 7.6886], [3.8443, 7.6886, -0.0], [3.8443, 9.61075, 1.92215], [5.76645, 7.6886, 1.92215], [5.76645, 9.61075, -0.0], [3.8443, 7.6886, 3.8443], [3.8443, 9.61075, 5.76645], [5.76645, 7.6886, 5.76645], [5.76645, 9.61075, 3.8443], [3.8443, 7.6886, 7.6886], [3.8443, 9.61075, 9.61075], [5.76645, 7.6886, 9.61075], [5.76645, 9.61075, 7.6886], [7.6886, -0.0, -0.0], [7.6886, 1.92215, 1.92215], [9.61075, -0.0, 1.92215], [9.61075, 1.92215, -0.0], [7.6886, -0.0, 3.8443], [7.6886, 1.92215, 5.76645], [9.61075, -0.0, 5.76645], [9.61075, 1.92215, 3.8443], [7.6886, -0.0, 7.6886], [7.6886, 1.92215, 9.61075], [9.61075, -0.0, 9.61075], [9.61075, 1.92215, 7.6886], [7.6886, 3.8443, -0.0], [7.6886, 5.76645, 1.92215], [9.61075, 3.8443, 1.92215], [9.61075, 5.76645, -0.0], [7.6886, 3.8443, 3.8443], [7.6886, 5.76645, 5.76645], [9.61075, 3.8443, 5.76645], [9.61075, 5.76645, 3.8443], [7.6886, 3.8443, 7.6886], [7.6886, 5.76645, 9.61075], [9.61075, 3.8443, 9.61075], [9.61075, 5.76645, 7.6886], [7.6886, 7.6886, -0.0], [7.6886, 9.61075, 1.92215], [9.61075, 7.6886, 1.92215], [9.61075, 9.61075, -0.0], [7.6886, 7.6886, 3.8443], [7.6886, 9.61075, 5.76645], [9.61075, 7.6886, 5.76645], [9.61075, 9.61075, 3.8443], [7.6886, 7.6886, 7.6886], [7.6886, 9.61075, 9.61075], [9.61075, 7.6886, 9.61075], [9.61075, 9.61075, 7.6886]]}}, {"cell": "grain with one W", "site": "in place of one Ir, 12 neighbours at 2.70 Å and the next at 3.85", "energy_from_the_grain_eV": 0.0, "k_mesh": [6, 6, 6], "energy_eV": -1288911.5863006057, "stress_GPa": [[-0.4615, -0.0, 0.0], [-0.0, -0.4615, -0.0], [0.0, -0.0, -0.4615]], "total_site_moment_bohr_magnetons": 0.0, "start_made_by": "relaxation in the learned potential PET-OMat", "start_angstrom": {"symbols": ["W", "Ir", "Ir", "Ir", "Ir", "Ir", "Ir", "Ir", "Ir", "Ir", "Ir", "Ir", "Ir", "Ir", "Ir", "Ir", "Ir", "Ir", "Ir", "Ir", "Ir", "Ir", "Ir", "Ir", "Ir", "Ir", "Ir", "Ir", "Ir", "Ir", "Ir", "Ir", "Ir", "Ir", "Ir", "Ir", "Ir", "Ir", "Ir", "Ir", "Ir", "Ir", "Ir", "Ir", "Ir", "Ir", "Ir", "Ir", "Ir", "Ir", "Ir", "Ir", "Ir", "Ir", "Ir", "Ir", "Ir", "Ir", "Ir", "Ir", "Ir", "Ir", "Ir", "Ir", "Ir", "Ir", "Ir", "Ir", "Ir", "Ir", "Ir", "Ir", "Ir", "Ir", "Ir", "Ir", "Ir", "Ir", "Ir", "Ir", "Ir", "Ir", "Ir", "Ir", "Ir", "Ir", "Ir", "Ir", "Ir", "Ir", "Ir", "Ir", "Ir", "Ir", "Ir", "Ir", "Ir", "Ir", "Ir", "Ir", "Ir", "Ir", "Ir", "Ir", "Ir", "Ir", "Ir", "Ir"], "cell": [[11.5329, 0.0, 0.0], [0.0, 11.5329, 0.0], [0.0, 0.0, 11.5329]], "positions": [[0.001142, 0.002503, 0.005775], [0.001142, 1.913041, 1.916313], [1.91168, 0.002503, 1.916313], [1.91168, 1.913041, 0.005775], [0.001142, 0.002503, 3.854916], [0.001142, 1.924168, 5.772225], [1.922807, 0.002503, 5.772225], [1.923183, 1.924545, 3.846835], [0.001142, 0.002503, 7.689534], [0.001142, 1.913041, 9.628137], [1.91168, 0.002503, 9.628137], [1.923183, 1.924545, 7.697615], [0.001142, 3.851644, 0.005775], [0.001142, 5.768953, 1.92744], [1.923183, 3.843563, 1.927817], [1.922807, 5.768953, 0.005775], [0.001142, 3.865263, 3.868535], [0.001142, 5.768953, 5.772225], [1.927462, 3.844797, 5.772225], [1.927462, 5.768953, 3.848069], [0.001142, 3.865263, 7.675915], [0.001142, 5.768953, 9.61701], [1.923183, 3.843563, 9.616633], [1.927462, 5.768953, 7.696381], [0.001142, 7.686262, 0.005775], [0.001142, 9.624865, 1.916313], [1.923183, 7.694343, 1.927817], [1.91168, 9.624865, 0.005775], [0.001142, 7.672643, 3.868535], [0.001142, 9.613738, 5.772225], [1.927462, 7.693109, 5.772225], [1.923183, 9.613361, 3.846835], [0.001142, 7.672643, 7.675915], [0.001142, 9.624865, 9.628137], [1.923183, 7.694343, 9.616633], [1.923183, 9.613361, 7.697615], [3.850283, 0.002503, 0.005775], [3.842202, 1.924545, 1.927817], [5.767592, 0.002503, 1.92744], [5.767592, 1.924168, 0.005775], [3.863902, 0.002503, 3.868535], [3.843436, 1.928824, 5.772225], [5.767592, 0.002503, 5.772225], [5.767592, 1.928824, 3.848069], [3.863902, 0.002503, 7.675915], [3.842202, 1.924545, 9.616633], [5.767592, 0.002503, 9.61701], [5.767592, 1.928824, 7.696381], [3.863902, 3.865263, 0.005775], [3.843436, 5.768953, 1.932096], [5.767592, 3.844797, 1.932096], [5.767592, 5.768953, 0.005775], [3.843926, 3.845287, 3.848559], [3.847311, 5.768953, 5.772225], [5.767592, 3.848673, 5.772225], [5.767592, 5.768953, 3.851945], [3.843926, 3.845287, 7.695891], [3.843436, 5.768953, 9.612355], [5.767592, 3.844797, 9.612355], [5.767592, 5.768953, 7.692506], [3.863902, 7.672643, 0.005775], [3.842202, 9.613361, 1.927817], [5.767592, 7.693109, 1.932096], [5.767592, 9.613738, 0.005775], [3.843926, 7.692619, 3.848559], [3.843436, 9.609083, 5.772225], [5.767592, 7.689233, 5.772225], [5.767592, 9.609083, 3.848069], [3.843926, 7.692619, 7.695891], [3.842202, 9.613361, 9.616633], [5.767592, 7.693109, 9.612355], [5.767592, 9.609083, 7.696381], [7.6849, 0.002503, 0.005775], [7.692981, 1.924545, 1.927817], [9.623503, 0.002503, 1.916313], [9.623503, 1.913041, 0.005775], [7.671282, 0.002503, 3.868535], [7.691748, 1.928824, 5.772225], [9.612376, 0.002503, 5.772225], [9.612, 1.924545, 3.846835], [7.671282, 0.002503, 7.675915], [7.692981, 1.924545, 9.616633], [9.623503, 0.002503, 9.628137], [9.612, 1.924545, 7.697615], [7.671282, 3.865263, 0.005775], [7.691748, 5.768953, 1.932096], [9.612, 3.843563, 1.927817], [9.612376, 5.768953, 0.005775], [7.691257, 3.845287, 3.848559], [7.687872, 5.768953, 5.772225], [9.607721, 3.844797, 5.772225], [9.607721, 5.768953, 3.848069], [7.691257, 3.845287, 7.695891], [7.691748, 5.768953, 9.612355], [9.612, 3.843563, 9.616633], [9.607721, 5.768953, 7.696381], [7.671282, 7.672643, 0.005775], [7.692981, 9.613361, 1.927817], [9.612, 7.694343, 1.927817], [9.623503, 9.624865, 0.005775], [7.691257, 7.692619, 3.848559], [7.691748, 9.609083, 5.772225], [9.607721, 7.693109, 5.772225], [9.612, 9.613361, 3.846835], [7.691257, 7.692619, 7.695891], [7.692981, 9.613361, 9.616633], [9.612, 7.694343, 9.616633], [9.612, 9.613361, 7.697615]]}, "relaxed_by_dft_angstrom": {"symbols": ["W", "Ir", "Ir", "Ir", "Ir", "Ir", "Ir", "Ir", "Ir", "Ir", "Ir", "Ir", "Ir", "Ir", "Ir", "Ir", "Ir", "Ir", "Ir", "Ir", "Ir", "Ir", "Ir", "Ir", "Ir", "Ir", "Ir", "Ir", "Ir", "Ir", "Ir", "Ir", "Ir", "Ir", "Ir", "Ir", "Ir", "Ir", "Ir", "Ir", "Ir", "Ir", "Ir", "Ir", "Ir", "Ir", "Ir", "Ir", "Ir", "Ir", "Ir", "Ir", "Ir", "Ir", "Ir", "Ir", "Ir", "Ir", "Ir", "Ir", "Ir", "Ir", "Ir", "Ir", "Ir", "Ir", "Ir", "Ir", "Ir", "Ir", "Ir", "Ir", "Ir", "Ir", "Ir", "Ir", "Ir", "Ir", "Ir", "Ir", "Ir", "Ir", "Ir", "Ir", "Ir", "Ir", "Ir", "Ir", "Ir", "Ir", "Ir", "Ir", "Ir", "Ir", "Ir", "Ir", "Ir", "Ir", "Ir", "Ir", "Ir", "Ir", "Ir", "Ir", "Ir", "Ir", "Ir", "Ir"], "cell": [[11.5329, 0.0, 0.0], [0.0, 11.5329, 0.0], [0.0, 0.0, 11.5329]], "positions": [[0.001142, 0.002503, 0.005775], [0.001142, 1.913041, 1.916313], [1.91168, 0.002503, 1.916313], [1.91168, 1.913041, 0.005775], [0.001142, 0.002503, 3.854916], [0.001142, 1.924168, 5.772225], [1.922807, 0.002503, 5.772225], [1.923184, 1.924545, 3.846835], [0.001142, 0.002503, 7.689534], [0.001142, 1.913041, 9.628137], [1.91168, 0.002503, 9.628137], [1.923184, 1.924545, 7.697615], [0.001142, 3.851644, 0.005775], [0.001142, 5.768953, 1.92744], [1.923184, 3.843563, 1.927817], [1.922807, 5.768953, 0.005775], [0.001142, 3.865263, 3.868535], [0.001142, 5.768953, 5.772225], [1.927462, 3.844797, 5.772225], [1.927462, 5.768953, 3.848069], [0.001142, 3.865263, 7.675915], [0.001142, 5.768953, 9.61701], [1.923184, 3.843563, 9.616633], [1.927462, 5.768953, 7.696381], [0.001142, 7.686262, 0.005775], [0.001142, 9.624865, 1.916313], [1.923184, 7.694343, 1.927817], [1.91168, 9.624865, 0.005775], [0.001142, 7.672643, 3.868535], [0.001142, 9.613738, 5.772225], [1.927462, 7.693109, 5.772225], [1.923184, 9.613361, 3.846835], [0.001142, 7.672643, 7.675915], [0.001142, 9.624865, 9.628137], [1.923184, 7.694343, 9.616633], [1.923184, 9.613361, 7.697615], [3.850283, 0.002503, 0.005775], [3.842202, 1.924545, 1.927817], [5.767592, 0.002503, 1.92744], [5.767592, 1.924168, 0.005775], [3.863902, 0.002503, 3.868535], [3.843436, 1.928824, 5.772225], [5.767592, 0.002503, 5.772225], [5.767592, 1.928824, 3.848069], [3.863902, 0.002503, 7.675915], [3.842202, 1.924545, 9.616633], [5.767592, 0.002503, 9.61701], [5.767592, 1.928824, 7.696381], [3.863902, 3.865263, 0.005775], [3.843436, 5.768953, 1.932096], [5.767592, 3.844797, 1.932096], [5.767592, 5.768953, 0.005775], [3.843926, 3.845287, 3.848559], [3.847311, 5.768953, 5.772225], [5.767592, 3.848673, 5.772225], [5.767592, 5.768953, 3.851945], [3.843926, 3.845287, 7.695891], [3.843436, 5.768953, 9.612355], [5.767592, 3.844797, 9.612355], [5.767592, 5.768953, 7.692505], [3.863902, 7.672643, 0.005775], [3.842202, 9.613361, 1.927817], [5.767592, 7.693109, 1.932096], [5.767592, 9.613738, 0.005775], [3.843926, 7.692619, 3.848559], [3.843436, 9.609083, 5.772225], [5.767592, 7.689233, 5.772225], [5.767592, 9.609083, 3.848069], [3.843926, 7.692619, 7.695891], [3.842202, 9.613361, 9.616633], [5.767592, 7.693109, 9.612355], [5.767592, 9.609083, 7.696381], [7.684901, 0.002503, 0.005775], [7.692982, 1.924545, 1.927817], [9.623504, 0.002503, 1.916313], [9.623504, 1.913041, 0.005775], [7.671282, 0.002503, 3.868535], [7.691748, 1.928824, 5.772225], [9.612377, 0.002503, 5.772225], [9.612, 1.924545, 3.846835], [7.671282, 0.002503, 7.675915], [7.692982, 1.924545, 9.616633], [9.623504, 0.002503, 9.628137], [9.612, 1.924545, 7.697615], [7.671282, 3.865263, 0.005775], [7.691748, 5.768953, 1.932096], [9.612, 3.843563, 1.927817], [9.612377, 5.768953, 0.005775], [7.691258, 3.845287, 3.848559], [7.687872, 5.768953, 5.772225], [9.607721, 3.844797, 5.772225], [9.607721, 5.768953, 3.848069], [7.691258, 3.845287, 7.695891], [7.691748, 5.768953, 9.612355], [9.612, 3.843563, 9.616633], [9.607721, 5.768953, 7.696381], [7.671282, 7.672643, 0.005775], [7.692982, 9.613361, 1.927817], [9.612, 7.694343, 1.927817], [9.623504, 9.624865, 0.005775], [7.691258, 7.692619, 3.848559], [7.691748, 9.609083, 5.772225], [9.607721, 7.693109, 5.772225], [9.612, 9.613361, 3.846835], [7.691258, 7.692619, 7.695891], [7.692982, 9.613361, 9.616633], [9.612, 7.694343, 9.616633], [9.612, 9.613361, 7.697615]]}}, {"cell": "clean Σ5(210) tilt boundary", "k_mesh": [4, 4, 2], "energy_eV": -1051473.5005912539, "stress_GPa": [[4.3526, 0.0093, -0.1325], [0.0093, 4.9771, -0.5506], [-0.1325, -0.5506, -0.8542]], "total_site_moment_bohr_magnetons": 0.0, "start_made_by": "relaxation in the learned potential PET-OMat", "start_angstrom": {"symbols": ["Ir", "Ir", "Ir", "Ir", "Ir", "Ir", "Ir", "Ir", "Ir", "Ir", "Ir", "Ir", "Ir", "Ir", "Ir", "Ir", "Ir", "Ir", "Ir", "Ir", "Ir", "Ir", "Ir", "Ir", "Ir", "Ir", "Ir", "Ir", "Ir", "Ir", "Ir", "Ir", "Ir", "Ir", "Ir", "Ir", "Ir", "Ir", "Ir", "Ir", "Ir", "Ir", "Ir", "Ir", "Ir", "Ir", "Ir", "Ir", "Ir", "Ir", "Ir", "Ir", "Ir", "Ir", "Ir", "Ir", "Ir", "Ir", "Ir", "Ir", "Ir", "Ir", "Ir", "Ir", "Ir", "Ir", "Ir", "Ir", "Ir", "Ir", "Ir", "Ir", "Ir", "Ir", "Ir", "Ir", "Ir", "Ir", "Ir", "Ir", "Ir", "Ir", "Ir", "Ir", "Ir", "Ir", "Ir", "Ir"], "cell": [[7.6886, 0.0, 0.0], [0.0, 8.596116, 0.0], [1.890114, -0.787977, 19.69206]], "positions": [[5.745089, 3.503248, 15.555771], [5.747424, 0.955729, 16.19717], [3.823644, 2.66085, 17.117439], [3.823365, 0.11737, 18.029207], [5.74536, 1.806899, 18.804414], [9.588914, -0.77176, 19.70333], [1.931605, 1.735617, 0.910186], [3.853599, 3.425146, 1.685393], [3.85332, 0.881667, 2.597161], [1.929541, 2.586787, 3.51743], [1.931875, 0.039269, 4.158829], [3.830864, 1.742707, 14.346239], [5.760221, 3.463011, 13.145209], [1.914911, 0.926556, 12.472252], [3.837182, 2.613787, 11.614304], [3.838353, 0.076797, 10.681749], [1.916332, 1.771258, 9.8573], [3.838612, 3.46572, 9.032851], [3.839782, 0.92873, 8.100296], [5.762053, 2.61596, 7.242348], [1.916743, 0.079505, 6.569391], [3.8461, 1.79981, 5.368361], [7.667239, 7.801306, 15.555771], [7.669574, 5.253787, 16.19717], [5.745794, 6.958908, 17.117439], [5.745515, 4.415428, 18.029207], [7.66751, 6.104957, 18.804414], [3.822464, 3.526299, 19.70333], [3.853755, 6.033675, 0.910186], [5.775749, 7.723204, 1.685393], [5.77547, 5.179725, 2.597161], [3.851691, 6.884845, 3.51743], [3.854025, 4.337327, 4.158829], [5.753014, 6.040765, 14.346239], [7.682371, 7.761069, 13.145209], [3.837061, 5.224614, 12.472252], [5.759332, 6.911845, 11.614304], [5.760503, 4.374855, 10.681749], [3.838482, 6.069316, 9.8573], [5.760762, 7.763778, 9.032851], [5.761932, 5.226788, 8.100296], [7.684203, 6.914018, 7.242348], [3.838893, 4.377563, 6.569391], [5.76825, 6.097868, 5.368361], [1.900789, 3.503248, 15.555771], [1.903124, 0.955729, 16.19717], [7.667944, 2.66085, 17.117439], [7.667665, 0.11737, 18.029207], [1.90106, 1.806899, 18.804414], [5.744614, -0.77176, 19.70333], [5.775905, 1.735617, 0.910186], [7.697899, 3.425146, 1.685393], [7.69762, 0.881667, 2.597161], [5.773841, 2.586787, 3.51743], [5.776175, 0.039269, 4.158829], [7.675164, 1.742707, 14.346239], [1.915921, 3.463011, 13.145209], [5.759211, 0.926556, 12.472252], [7.681482, 2.613787, 11.614304], [7.682653, 0.076797, 10.681749], [5.760632, 1.771258, 9.8573], [7.682912, 3.46572, 9.032851], [7.684082, 0.92873, 8.100296], [1.917753, 2.61596, 7.242348], [5.761043, 0.079505, 6.569391], [7.6904, 1.79981, 5.368361], [3.822939, 7.801306, 15.555771], [3.825274, 5.253787, 16.19717], [1.901494, 6.958908, 17.117439], [1.901215, 4.415428, 18.029207], [3.82321, 6.104957, 18.804414], [7.666764, 3.526299, 19.70333], [7.698055, 6.033675, 0.910186], [1.931449, 7.723204, 1.685393], [1.93117, 5.179725, 2.597161], [7.695991, 6.884845, 3.51743], [7.698325, 4.337327, 4.158829], [1.908714, 6.040765, 14.346239], [3.838071, 7.761069, 13.145209], [7.681361, 5.224614, 12.472252], [1.915032, 6.911845, 11.614304], [1.916203, 4.374855, 10.681749], [7.682782, 6.069316, 9.8573], [1.916462, 7.763778, 9.032851], [1.917632, 5.226788, 8.100296], [3.839903, 6.914018, 7.242348], [7.683193, 4.377563, 6.569391], [1.92395, 6.097868, 5.368361]]}, "relaxed_by_dft_angstrom": {"symbols": ["Ir", "Ir", "Ir", "Ir", "Ir", "Ir", "Ir", "Ir", "Ir", "Ir", "Ir", "Ir", "Ir", "Ir", "Ir", "Ir", "Ir", "Ir", "Ir", "Ir", "Ir", "Ir", "Ir", "Ir", "Ir", "Ir", "Ir", "Ir", "Ir", "Ir", "Ir", "Ir", "Ir", "Ir", "Ir", "Ir", "Ir", "Ir", "Ir", "Ir", "Ir", "Ir", "Ir", "Ir", "Ir", "Ir", "Ir", "Ir", "Ir", "Ir", "Ir", "Ir", "Ir", "Ir", "Ir", "Ir", "Ir", "Ir", "Ir", "Ir", "Ir", "Ir", "Ir", "Ir", "Ir", "Ir", "Ir", "Ir", "Ir", "Ir", "Ir", "Ir", "Ir", "Ir", "Ir", "Ir", "Ir", "Ir", "Ir", "Ir", "Ir", "Ir", "Ir", "Ir", "Ir", "Ir", "Ir", "Ir"], "cell": [[7.6886, 0.0, 0.0], [0.0, 8.596116, 0.0], [1.890114, -0.787977, 19.69206]], "positions": [[5.74507, 3.507151, 15.552543], [5.747005, 0.956034, 16.211395], [3.823816, 2.675228, 17.130633], [3.823173, 0.119091, 18.03017], [5.745044, 1.812595, 18.803664], [9.588914, -0.771759, 19.70333], [1.93192, 1.729922, 0.910936], [3.853791, 3.423425, 1.68443], [3.853148, 0.867288, 2.583967], [1.929959, 2.586482, 3.503205], [1.931894, 0.035366, 4.162057], [3.831095, 1.735178, 14.336162], [5.760134, 3.450643, 13.148311], [1.9144, 0.919624, 12.457436], [3.837119, 2.622709, 11.604818], [3.838188, 0.066675, 10.683471], [1.916332, 1.771258, 9.8573], [3.838776, 3.475842, 9.031129], [3.839846, 0.919807, 8.109782], [5.762564, 2.622892, 7.257164], [1.91683, 0.091873, 6.566289], [3.84587, 1.807338, 5.378438], [7.66722, 7.805209, 15.552543], [7.669155, 5.254092, 16.211395], [5.745966, 6.973286, 17.130633], [5.745323, 4.417149, 18.03017], [7.667194, 6.110653, 18.803664], [3.822464, 3.526299, 19.70333], [3.85407, 6.02798, 0.910936], [5.775941, 7.721483, 1.68443], [5.775298, 5.165346, 2.583967], [3.852109, 6.88454, 3.503205], [3.854044, 4.333424, 4.162057], [5.753245, 6.033236, 14.336162], [7.682284, 7.748701, 13.148311], [3.83655, 5.217682, 12.457436], [5.759269, 6.920767, 11.604818], [5.760338, 4.364733, 10.683471], [3.838482, 6.069316, 9.8573], [5.760926, 7.7739, 9.031129], [5.761996, 5.217865, 8.109782], [7.684714, 6.92095, 7.257164], [3.83898, 4.389931, 6.566289], [5.76802, 6.105396, 5.378438], [1.90077, 3.507151, 15.552543], [1.902705, 0.956034, 16.211395], [7.668116, 2.675228, 17.130633], [7.667473, 0.119091, 18.03017], [1.900744, 1.812595, 18.803664], [5.744614, -0.771759, 19.70333], [5.77622, 1.729922, 0.910936], [7.698091, 3.423425, 1.68443], [7.697448, 0.867288, 2.583967], [5.774259, 2.586482, 3.503205], [5.776194, 0.035366, 4.162057], [7.675395, 1.735178, 14.336162], [1.915834, 3.450643, 13.148311], [5.7587, 0.919624, 12.457436], [7.681419, 2.622709, 11.604818], [7.682488, 0.066675, 10.683471], [5.760632, 1.771258, 9.8573], [7.683076, 3.475842, 9.031129], [7.684146, 0.919807, 8.109782], [1.918264, 2.622892, 7.257164], [5.76113, 0.091873, 6.566289], [7.69017, 1.807338, 5.378438], [3.82292, 7.805209, 15.552543], [3.824855, 5.254092, 16.211395], [1.901666, 6.973286, 17.130633], [1.901023, 4.417149, 18.03017], [3.822894, 6.110653, 18.803664], [7.666764, 3.526299, 19.70333], [7.69837, 6.02798, 0.910936], [1.931641, 7.721483, 1.68443], [1.930998, 5.165346, 2.583967], [7.696409, 6.88454, 3.503205], [7.698344, 4.333424, 4.162057], [1.908945, 6.033236, 14.336162], [3.837984, 7.748701, 13.148311], [7.68085, 5.217682, 12.457436], [1.914969, 6.920767, 11.604818], [1.916038, 4.364733, 10.683471], [7.682782, 6.069316, 9.8573], [1.916626, 7.7739, 9.031129], [1.917696, 5.217865, 8.109782], [3.840414, 6.92095, 7.257164], [7.68328, 4.389931, 6.566289], [1.92372, 6.105396, 5.378438]]}}, {"cell": "Σ5(210) tilt boundary with one W", "site": "in place of one Ir, 0.1 Å from site 7, 12 neighbours at 2.58–2.80 Å and the next at 3.72", "energy_from_the_grain_eV": -0.159, "k_mesh": [4, 4, 2], "energy_eV": -1049923.539336037, "stress_GPa": [[3.9783, 0.0116, -0.1342], [0.0116, 4.3797, -0.4967], [-0.1342, -0.4967, -1.0494]], "total_site_moment_bohr_magnetons": 0.0, "start_made_by": "relaxation in the learned potential PET-OMat", "start_angstrom": {"symbols": ["Ir", "Ir", "Ir", "Ir", "Ir", "Ir", "Ir", "Ir", "Ir", "Ir", "Ir", "Ir", "Ir", "Ir", "Ir", "Ir", "Ir", "Ir", "W", "Ir", "Ir", "Ir", "Ir", "Ir", "Ir", "Ir", "Ir", "Ir", "Ir", "Ir", "Ir", "Ir", "Ir", "Ir", "Ir", "Ir", "Ir", "Ir", "Ir", "Ir", "Ir", "Ir", "Ir", "Ir", "Ir", "Ir", "Ir", "Ir", "Ir", "Ir", "Ir", "Ir", "Ir", "Ir", "Ir", "Ir", "Ir", "Ir", "Ir", "Ir", "Ir", "Ir", "Ir", "Ir", "Ir", "Ir", "Ir", "Ir", "Ir", "Ir", "Ir", "Ir", "Ir", "Ir", "Ir", "Ir", "Ir", "Ir", "Ir", "Ir", "Ir", "Ir", "Ir", "Ir", "Ir", "Ir", "Ir", "Ir"], "cell": [[7.6886, 0.0, 0.0], [0.0, 8.596116, 0.0], [1.890114, -0.787977, 19.69206]], "positions": [[5.746086, 3.512976, 15.556386], [5.747554, 0.960585, 16.217061], [3.825653, 2.679421, 17.135518], [3.824728, 0.121753, 18.029774], [5.745836, 1.816263, 18.809036], [9.590258, -0.767083, 19.707809], [1.932117, 1.734893, 0.914919], [3.855106, 3.427902, 1.690794], [3.854317, 0.869419, 2.578573], [1.932442, 2.593669, 3.508732], [1.94125, 0.04434, 4.155945], [3.830532, 1.739032, 14.33415], [5.759121, 3.447558, 13.15173], [1.912478, 0.917252, 12.46724], [3.835884, 2.622841, 11.60824], [3.836865, 0.073662, 10.673737], [1.920518, 1.767279, 9.862417], [3.837442, 3.446886, 9.026591], [3.838191, 0.913705, 8.050576], [5.763503, 2.610663, 7.280086], [1.888836, 0.089176, 6.567787], [3.844746, 1.809991, 5.39191], [7.668213, 7.809997, 15.557502], [7.670608, 5.258512, 16.217828], [5.748522, 6.976037, 17.137098], [5.747229, 4.419716, 18.035384], [7.668358, 6.113779, 18.808905], [3.823433, 3.529859, 19.70795], [3.855404, 6.031336, 0.916292], [5.77828, 7.724232, 1.685553], [5.77975, 5.170131, 2.588567], [3.853341, 6.892572, 3.511758], [3.855311, 4.351913, 4.163059], [5.755402, 6.035643, 14.346872], [7.680475, 7.751192, 13.153718], [3.834999, 5.224365, 12.467062], [5.758991, 6.926844, 11.611803], [5.753194, 4.365694, 10.688458], [3.837065, 6.089896, 9.881712], [5.742096, 7.78587, 9.033629], [5.747395, 5.213291, 8.119183], [7.682803, 6.921342, 7.308857], [3.836243, 4.352912, 6.562082], [5.767286, 6.111449, 5.392971], [1.902155, 3.512633, 15.556581], [1.904769, 0.96043, 16.216882], [7.669001, 2.67804, 17.134931], [7.668848, 0.122564, 18.034982], [1.902762, 1.815316, 18.803913], [5.745547, -0.768438, 19.705005], [5.778734, 1.734962, 0.914464], [7.69942, 3.429217, 1.682424], [7.698703, 0.872814, 2.590829], [5.774244, 2.594069, 3.508094], [5.768796, 0.045098, 4.156111], [7.674379, 1.741866, 14.350769], [1.913222, 3.447856, 13.151877], [5.757941, 0.917179, 12.466881], [7.680416, 2.632729, 11.620614], [7.68086, 0.064709, 10.686533], [5.753615, 1.767171, 9.861645], [7.681424, 3.479993, 9.025933], [7.682804, 0.922729, 8.118218], [1.915467, 2.610495, 7.280372], [5.786639, 0.089063, 6.568716], [7.688801, 1.821513, 5.384057], [3.824257, 7.80186, 15.560021], [3.826201, 5.255972, 16.218303], [1.901931, 6.975919, 17.13685], [1.902025, 4.420455, 18.035367], [3.824603, 6.113836, 18.808424], [7.66794, 3.529857, 19.708003], [7.699713, 6.032795, 0.916149], [1.932022, 7.724495, 1.684878], [1.92901, 5.170042, 2.588026], [7.697349, 6.890896, 3.513923], [7.699694, 4.324889, 4.166326], [1.904834, 6.035972, 14.348875], [3.836022, 7.760777, 13.164402], [7.679427, 5.218111, 12.480563], [1.91264, 6.92713, 11.611503], [1.920021, 4.365966, 10.688358], [7.681361, 6.042622, 9.885676], [1.93286, 7.786577, 9.032859], [1.929527, 5.213783, 8.119503], [3.839401, 6.919201, 7.275134], [7.681889, 4.445004, 6.565101], [1.921726, 6.109004, 5.392431]]}, "relaxed_by_dft_angstrom": {"symbols": ["Ir", "Ir", "Ir", "Ir", "Ir", "Ir", "Ir", "Ir", "Ir", "Ir", "Ir", "Ir", "Ir", "Ir", "Ir", "Ir", "Ir", "Ir", "W", "Ir", "Ir", "Ir", "Ir", "Ir", "Ir", "Ir", "Ir", "Ir", "Ir", "Ir", "Ir", "Ir", "Ir", "Ir", "Ir", "Ir", "Ir", "Ir", "Ir", "Ir", "Ir", "Ir", "Ir", "Ir", "Ir", "Ir", "Ir", "Ir", "Ir", "Ir", "Ir", "Ir", "Ir", "Ir", "Ir", "Ir", "Ir", "Ir", "Ir", "Ir", "Ir", "Ir", "Ir", "Ir", "Ir", "Ir", "Ir", "Ir", "Ir", "Ir", "Ir", "Ir", "Ir", "Ir", "Ir", "Ir", "Ir", "Ir", "Ir", "Ir", "Ir", "Ir", "Ir", "Ir", "Ir", "Ir", "Ir", "Ir"], "cell": [[7.6886, 0.0, 0.0], [0.0, 8.596116, 0.0], [1.890114, -0.787977, 19.69206]], "positions": [[5.744308, 3.506064, 15.558777], [5.745168, 0.95462, 16.21718], [3.824653, 2.676471, 17.137378], [3.823231, 0.117857, 18.030667], [5.745374, 1.811548, 18.81003], [9.589168, -0.770575, 19.708449], [1.931094, 1.730457, 0.91485], [3.853904, 3.422621, 1.69033], [3.853298, 0.870843, 2.58821], [1.927327, 2.587879, 3.505786], [1.943236, 0.04022, 4.156998], [3.831224, 1.742045, 14.327988], [5.762179, 3.453303, 13.151769], [1.911766, 0.921705, 12.467407], [3.836785, 2.627877, 11.605914], [3.837965, 0.081725, 10.669251], [1.920873, 1.772776, 9.85983], [3.838411, 3.446669, 9.028676], [3.838986, 0.927878, 8.029625], [5.767364, 2.612442, 7.273973], [1.888137, 0.086821, 6.569167], [3.845995, 1.800954, 5.363996], [7.667186, 7.803938, 15.55995], [7.669404, 5.254557, 16.216811], [5.747946, 6.972025, 17.13867], [5.745592, 4.414978, 18.036058], [7.667053, 6.10902, 18.810809], [3.822466, 3.526776, 19.709896], [3.854332, 6.02712, 0.915177], [5.778027, 7.718533, 1.68757], [5.775719, 5.166504, 2.592706], [3.85219, 6.886104, 3.505373], [3.854477, 4.339144, 4.168365], [5.758955, 6.032584, 14.342905], [7.681769, 7.758409, 13.155331], [3.836094, 5.230802, 12.464357], [5.759205, 6.932274, 11.614085], [5.750262, 4.374151, 10.688267], [3.838054, 6.094386, 9.87415], [5.744298, 7.792218, 9.035603], [5.747368, 5.223862, 8.116401], [7.683681, 6.927439, 7.304637], [3.838213, 4.353881, 6.567905], [5.770129, 6.112538, 5.393137], [1.902574, 3.506355, 15.55862], [1.904784, 0.955441, 16.217654], [7.667662, 2.675166, 17.136346], [7.667975, 0.119489, 18.035189], [1.901032, 1.811461, 18.805671], [5.744812, -0.770781, 19.708662], [5.777657, 1.73049, 0.914269], [7.698245, 3.424392, 1.685538], [7.697759, 0.868415, 2.59163], [5.777175, 2.588636, 3.506604], [5.764571, 0.041482, 4.156634], [7.675371, 1.743061, 14.352259], [1.912762, 3.453205, 13.15188], [5.760964, 0.921557, 12.467232], [7.681279, 2.640894, 11.619648], [7.682262, 0.06735, 10.688581], [5.755465, 1.773111, 9.860052], [7.682827, 3.489912, 9.026267], [7.683809, 0.933781, 8.125966], [1.912908, 2.61282, 7.27422], [5.789535, 0.086486, 6.569942], [7.688604, 1.820149, 5.407488], [3.82368, 7.793084, 15.561836], [3.824786, 5.251273, 16.217572], [1.90014, 6.972366, 17.138055], [1.901393, 4.415408, 18.035826], [3.823528, 6.109611, 18.808866], [7.667332, 3.52708, 19.709327], [7.698513, 6.027779, 0.920104], [1.929976, 7.71925, 1.686928], [1.931229, 5.166107, 2.591787], [7.696633, 6.887656, 3.511152], [7.699052, 4.323495, 4.166722], [1.903432, 6.032236, 14.344513], [3.837919, 7.773856, 13.167515], [7.680653, 5.221114, 12.48116], [1.914449, 6.932341, 11.613997], [1.925178, 4.374686, 10.688254], [7.682113, 6.048583, 9.884612], [1.932647, 7.792277, 9.035209], [1.931115, 5.223833, 8.116049], [3.840199, 6.925248, 7.271511], [7.682616, 4.451758, 6.565379], [1.921381, 6.110579, 5.39462]]}}, {"cell": "Σ5(210) tilt boundary with one W", "site": "in place of one Ir, 0.1 Å from site 6, 12 neighbours at 2.60–2.85 Å and the next at 3.74", "energy_from_the_grain_eV": -0.098, "k_mesh": [4, 4, 2], "energy_eV": -1049923.4783718558, "stress_GPa": [[4.0434, 0.0066, -0.1348], [0.0066, 4.3599, -0.3819], [-0.1348, -0.3819, -1.0212]], "total_site_moment_bohr_magnetons": 0.0, "start_made_by": "relaxation in the learned potential PET-OMat", "start_angstrom": {"symbols": ["Ir", "Ir", "Ir", "Ir", "Ir", "Ir", "Ir", "Ir", "W", "Ir", "Ir", "Ir", "Ir", "Ir", "Ir", "Ir", "Ir", "Ir", "Ir", "Ir", "Ir", "Ir", "Ir", "Ir", "Ir", "Ir", "Ir", "Ir", "Ir", "Ir", "Ir", "Ir", "Ir", "Ir", "Ir", "Ir", "Ir", "Ir", "Ir", "Ir", "Ir", "Ir", "Ir", "Ir", "Ir", "Ir", "Ir", "Ir", "Ir", "Ir", "Ir", "Ir", "Ir", "Ir", "Ir", "Ir", "Ir", "Ir", "Ir", "Ir", "Ir", "Ir", "Ir", "Ir", "Ir", "Ir", "Ir", "Ir", "Ir", "Ir", "Ir", "Ir", "Ir", "Ir", "Ir", "Ir", "Ir", "Ir", "Ir", "Ir", "Ir", "Ir", "Ir", "Ir", "Ir", "Ir", "Ir", "Ir"], "cell": [[7.6886, 0.0, 0.0], [0.0, 8.596116, 0.0], [1.890114, -0.787977, 19.69206]], "positions": [[5.746421, 3.505937, 15.560487], [5.748502, 0.956918, 16.225096], [3.824696, 2.675531, 17.140656], [3.825498, 0.120115, 18.035161], [5.746411, 1.817149, 18.810848], [9.590047, -0.767357, 19.714381], [1.940423, 1.727397, 0.922124], [3.855342, 3.402861, 1.70142], [3.855007, 0.871019, 2.646698], [1.931793, 2.580095, 3.493168], [1.908671, 0.038989, 4.170096], [3.831632, 1.738178, 14.341301], [5.756644, 3.453267, 13.154762], [1.91344, 0.92075, 12.463221], [3.836139, 2.623949, 11.609714], [3.836368, 0.067886, 10.691253], [1.913578, 1.772649, 9.864375], [3.836727, 3.477638, 9.035863], [3.838228, 0.920018, 8.124733], [5.759379, 2.625328, 7.264255], [1.922818, 0.09634, 6.581264], [3.845637, 1.811772, 5.372768], [7.676438, 7.810298, 15.553637], [7.678262, 5.256444, 16.217262], [5.747505, 6.959693, 17.096305], [5.747017, 4.422565, 18.036949], [7.666178, 6.11911, 18.808479], [3.825715, 3.531685, 19.712698], [3.855789, 6.052701, 0.90136], [5.761503, 7.735441, 1.694546], [5.76415, 5.168508, 2.587408], [3.853365, 6.889593, 3.502214], [3.855331, 4.305946, 4.176314], [5.751776, 6.039922, 14.362765], [7.68111, 7.750477, 13.151069], [3.836761, 5.218268, 12.465838], [5.757276, 6.92072, 11.612016], [5.758633, 4.365711, 10.689413], [3.836793, 6.069298, 9.863479], [5.760191, 7.772604, 9.041422], [5.763952, 5.219556, 8.115899], [7.683162, 6.922597, 7.25866], [3.836966, 4.402577, 6.574758], [5.768572, 6.106789, 5.373967], [1.902395, 3.506774, 15.554597], [1.904123, 0.959765, 16.208385], [7.670166, 2.67557, 17.140739], [7.668214, 0.120086, 18.035009], [1.90232, 1.828037, 18.79097], [5.746136, -0.758816, 19.727039], [5.770742, 1.727228, 0.922572], [7.699377, 3.425949, 1.701474], [7.698725, 0.875109, 2.588554], [5.776676, 2.579967, 3.49319], [5.801635, 0.039279, 4.171262], [7.672884, 1.73819, 14.340912], [1.914848, 3.452841, 13.15205], [5.756316, 0.920159, 12.465501], [7.679244, 2.621491, 11.617049], [7.680754, 0.068889, 10.68883], [5.760069, 1.772191, 9.864612], [7.681718, 3.477532, 9.044554], [7.682632, 0.922233, 8.11317], [1.918328, 2.625518, 7.263942], [5.751279, 0.095461, 6.581785], [7.689834, 1.820245, 5.381951], [3.816296, 7.810473, 15.554006], [3.818621, 5.256496, 16.217185], [1.903126, 6.983473, 17.145167], [1.902706, 4.425162, 18.026548], [3.827105, 6.119235, 18.807971], [7.666163, 3.531537, 19.712799], [7.700057, 6.003564, 0.899407], [1.949433, 7.735684, 1.694293], [1.945154, 5.168565, 2.586845], [7.698517, 6.890568, 3.469012], [7.699894, 4.390725, 4.170447], [1.907502, 6.034325, 14.337814], [3.834644, 7.74939, 13.151532], [7.677235, 5.218975, 12.465338], [1.913594, 6.92033, 11.610525], [1.9143, 4.366644, 10.689919], [7.680867, 6.070284, 9.863505], [1.91377, 7.772678, 9.040623], [1.912343, 5.219883, 8.115389], [3.838657, 6.924352, 7.262319], [7.680655, 4.375106, 6.571813], [1.92194, 6.107851, 5.37504]]}, "relaxed_by_dft_angstrom": {"symbols": ["Ir", "Ir", "Ir", "Ir", "Ir", "Ir", "Ir", "Ir", "W", "Ir", "Ir", "Ir", "Ir", "Ir", "Ir", "Ir", "Ir", "Ir", "Ir", "Ir", "Ir", "Ir", "Ir", "Ir", "Ir", "Ir", "Ir", "Ir", "Ir", "Ir", "Ir", "Ir", "Ir", "Ir", "Ir", "Ir", "Ir", "Ir", "Ir", "Ir", "Ir", "Ir", "Ir", "Ir", "Ir", "Ir", "Ir", "Ir", "Ir", "Ir", "Ir", "Ir", "Ir", "Ir", "Ir", "Ir", "Ir", "Ir", "Ir", "Ir", "Ir", "Ir", "Ir", "Ir", "Ir", "Ir", "Ir", "Ir", "Ir", "Ir", "Ir", "Ir", "Ir", "Ir", "Ir", "Ir", "Ir", "Ir", "Ir", "Ir", "Ir", "Ir", "Ir", "Ir", "Ir", "Ir", "Ir", "Ir"], "cell": [[7.6886, 0.0, 0.0], [0.0, 8.596116, 0.0], [1.890114, -0.787977, 19.69206]], "positions": [[5.745546, 3.504241, 15.561887], [5.747692, 0.958886, 16.223895], [3.822149, 2.677479, 17.140911], [3.821332, 0.123345, 18.036157], [5.745142, 1.817434, 18.816551], [9.589054, -0.770471, 19.711908], [1.941119, 1.730861, 0.92392], [3.853468, 3.407373, 1.700539], [3.853625, 0.885155, 2.678231], [1.925441, 2.580251, 3.494751], [1.903621, 0.038229, 4.171227], [3.835883, 1.736463, 14.342442], [5.758979, 3.453643, 13.153779], [1.914736, 0.919175, 12.460812], [3.836834, 2.62129, 11.610312], [3.8378, 0.066333, 10.687468], [1.914955, 1.770346, 9.86297], [3.838109, 3.472471, 9.036929], [3.839374, 0.92014, 8.115421], [5.760954, 2.620065, 7.261774], [1.923502, 0.088439, 6.581499], [3.846574, 1.802386, 5.380281], [7.6737, 7.810841, 15.554606], [7.676189, 5.257906, 16.218182], [5.746026, 6.967646, 17.100681], [5.745429, 4.426496, 18.037987], [7.662588, 6.121797, 18.808321], [3.827373, 3.536493, 19.712861], [3.854099, 6.058033, 0.903811], [5.759293, 7.74259, 1.692794], [5.762714, 5.177017, 2.5906], [3.852006, 6.890657, 3.50159], [3.854542, 4.309214, 4.172915], [5.753345, 6.036896, 14.369411], [7.683254, 7.749334, 13.151157], [3.839434, 5.217392, 12.462045], [5.759365, 6.920676, 11.609802], [5.760156, 4.363286, 10.688384], [3.837872, 6.066378, 9.863328], [5.762266, 7.768235, 9.039883], [5.762999, 5.215251, 8.114331], [7.684325, 6.919264, 7.256672], [3.838558, 4.391868, 6.572366], [5.772642, 6.101141, 5.371653], [1.901144, 3.507341, 15.555105], [1.902009, 0.95868, 16.21064], [7.670092, 2.677723, 17.1413], [7.669535, 0.123583, 18.036815], [1.90104, 1.832594, 18.795181], [5.744477, -0.750044, 19.723525], [5.767132, 1.730614, 0.924074], [7.698127, 3.435126, 1.702818], [7.697333, 0.882087, 2.581761], [5.778084, 2.580469, 3.494434], [5.803676, 0.038192, 4.171872], [7.670942, 1.736043, 14.339379], [1.916151, 3.449691, 13.153515], [5.757825, 0.920037, 12.46368], [7.68118, 2.620386, 11.615331], [7.682093, 0.065592, 10.689348], [5.761183, 1.769495, 9.863076], [7.683217, 3.472305, 9.041064], [7.684076, 0.918749, 8.113191], [1.919287, 2.620324, 7.261226], [5.75483, 0.08763, 6.581915], [7.691657, 1.816091, 5.369933], [3.816868, 7.812363, 15.553863], [3.817852, 5.258535, 16.217875], [1.901971, 6.982714, 17.141818], [1.901364, 4.426031, 18.029584], [3.827786, 6.121908, 18.808144], [7.662212, 3.536486, 19.712988], [7.698525, 6.009162, 0.90314], [1.948281, 7.742424, 1.692803], [1.943925, 5.177162, 2.590623], [7.696743, 6.892707, 3.471637], [7.698701, 4.395331, 4.169733], [1.908912, 6.033623, 14.327137], [3.836448, 7.747967, 13.150662], [7.677521, 5.217519, 12.464585], [1.914288, 6.917322, 11.611903], [1.915488, 4.36388, 10.689887], [7.682515, 6.066663, 9.85901], [1.914567, 7.768112, 9.039185], [1.915754, 5.215983, 8.11304], [3.840099, 6.919474, 7.265112], [7.68214, 4.372749, 6.573766], [1.919722, 6.103162, 5.373026]]}}, {"cell": "Σ5(210) tilt boundary with one W", "site": "in place of one Ir, 0.1 Å from site 8, with like sites only 2.69 Å apart, 12 neighbours at 2.64–2.74 Å and the next at 3.77", "energy_from_the_grain_eV": 0.081, "k_mesh": [4, 4, 2], "energy_eV": -1049923.299049751, "stress_GPa": [[3.8927, 0.01, -0.13], [0.01, 4.3511, -0.5289], [-0.13, -0.5289, -1.1707]], "total_site_moment_bohr_magnetons": 0.0, "start_made_by": "relaxation in the learned potential PET-OMat", "start_angstrom": {"symbols": ["Ir", "Ir", "Ir", "Ir", "Ir", "Ir", "Ir", "Ir", "Ir", "Ir", "Ir", "Ir", "Ir", "Ir", "Ir", "Ir", "Ir", "Ir", "Ir", "Ir", "Ir", "Ir", "Ir", "Ir", "Ir", "Ir", "Ir", "Ir", "Ir", "Ir", "Ir", "Ir", "Ir", "Ir", "Ir", "Ir", "Ir", "W", "Ir", "Ir", "Ir", "Ir", "Ir", "Ir", "Ir", "Ir", "Ir", "Ir", "Ir", "Ir", "Ir", "Ir", "Ir", "Ir", "Ir", "Ir", "Ir", "Ir", "Ir", "Ir", "Ir", "Ir", "Ir", "Ir", "Ir", "Ir", "Ir", "Ir", "Ir", "Ir", "Ir", "Ir", "Ir", "Ir", "Ir", "Ir", "Ir", "Ir", "Ir", "Ir", "Ir", "Ir", "Ir", "Ir", "Ir", "Ir", "Ir", "Ir"], "cell": [[7.6886, 0.0, 0.0], [0.0, 8.596116, 0.0], [1.890114, -0.787977, 19.69206]], "positions": [[5.745084, 3.579356, 15.574551], [5.74792, 1.002459, 16.215583], [3.820831, 2.724381, 17.140393], [3.82425, 0.173393, 18.039808], [5.746432, 1.866721, 18.809684], [9.588707, -0.719693, 19.709115], [1.9329, 1.784039, 0.91832], [3.855625, 3.477639, 1.696003], [3.856081, 0.914927, 2.588862], [1.93206, 2.634078, 3.506559], [1.933907, 0.09455, 4.15919], [3.828088, 1.735463, 14.321892], [5.758598, 3.35587, 13.162587], [1.913499, 0.840364, 12.483002], [3.847924, 2.582064, 11.609998], [3.841787, 0.005116, 10.693076], [1.914926, 1.71879, 9.855811], [3.843952, 3.424978, 9.055494], [3.835962, 0.860271, 8.123704], [5.761173, 2.569377, 7.266654], [1.914527, 0.023557, 6.560536], [3.843459, 1.807586, 5.369048], [7.670984, 7.860651, 15.555197], [7.662383, 5.299683, 16.229099], [5.747097, 7.028167, 17.142491], [5.746281, 4.472175, 18.046548], [7.669288, 6.165315, 18.8149], [3.822047, 3.576602, 19.711542], [3.855137, 6.080688, 0.915293], [5.777323, 7.776923, 1.694398], [5.776119, 5.216794, 2.592101], [3.846328, 6.931731, 3.505941], [3.859682, 4.394205, 4.167847], [5.75366, 6.015948, 14.296137], [7.675356, 7.686625, 13.150947], [3.832958, 5.165667, 12.447348], [5.757891, 6.842675, 11.609234], [5.758122, 4.307408, 10.696185], [3.83852, 6.001932, 9.868363], [5.759318, 7.691984, 9.028466], [5.76048, 5.137473, 8.161818], [7.674853, 6.863114, 7.257718], [3.839005, 4.32926, 6.572624], [5.770621, 6.12128, 5.312442], [1.901977, 3.57587, 15.549664], [1.904082, 1.008231, 16.224311], [7.673043, 2.723601, 17.137936], [7.66878, 0.173842, 18.039187], [1.901694, 1.866997, 18.813278], [5.746869, -0.718708, 19.708547], [5.77776, 1.784129, 0.917826], [7.698816, 3.477242, 1.697443], [7.697118, 0.917164, 2.593695], [5.774845, 2.62975, 3.514101], [5.776173, 0.092976, 4.167815], [7.679522, 1.734535, 14.320633], [1.914113, 3.37464, 13.152075], [5.757253, 0.882, 12.470347], [7.668437, 2.581186, 11.610414], [7.675716, 0.005233, 10.692843], [5.759461, 1.721393, 9.864104], [7.675284, 3.424806, 9.05596], [7.685133, 0.860494, 8.123598], [1.91785, 2.563877, 7.203277], [5.75896, 0.026502, 6.572651], [7.693532, 1.807561, 5.366897], [3.820618, 7.86122, 15.55509], [3.833299, 5.3005, 16.228613], [1.902716, 7.0187, 17.138027], [1.902506, 4.46873, 18.042217], [3.823002, 6.166261, 18.814347], [7.669163, 3.576551, 19.710528], [7.699758, 6.081802, 0.918349], [1.932816, 7.775321, 1.689827], [1.932685, 5.212482, 2.593704], [7.704895, 6.931769, 3.504048], [7.694335, 4.394701, 4.167895], [1.906175, 6.080546, 14.413105], [3.841022, 7.686296, 13.151269], [7.682745, 5.166207, 12.447296], [1.913353, 6.872927, 11.611047], [1.913957, 4.305681, 10.696982], [7.679732, 6.001634, 9.868559], [1.914941, 7.759564, 9.024028], [1.916207, 5.160148, 8.120771], [3.84669, 6.863509, 7.257909], [7.678856, 4.328534, 6.573035], [1.923853, 6.097969, 5.375988]]}, "relaxed_by_dft_angstrom": {"symbols": ["Ir", "Ir", "Ir", "Ir", "Ir", "Ir", "Ir", "Ir", "Ir", "Ir", "Ir", "Ir", "Ir", "Ir", "Ir", "Ir", "Ir", "Ir", "Ir", "Ir", "Ir", "Ir", "Ir", "Ir", "Ir", "Ir", "Ir", "Ir", "Ir", "Ir", "Ir", "Ir", "Ir", "Ir", "Ir", "Ir", "Ir", "W", "Ir", "Ir", "Ir", "Ir", "Ir", "Ir", "Ir", "Ir", "Ir", "Ir", "Ir", "Ir", "Ir", "Ir", "Ir", "Ir", "Ir", "Ir", "Ir", "Ir", "Ir", "Ir", "Ir", "Ir", "Ir", "Ir", "Ir", "Ir", "Ir", "Ir", "Ir", "Ir", "Ir", "Ir", "Ir", "Ir", "Ir", "Ir", "Ir", "Ir", "Ir", "Ir", "Ir", "Ir", "Ir", "Ir", "Ir", "Ir", "Ir", "Ir"], "cell": [[7.6886, 0.0, 0.0], [0.0, 8.596116, 0.0], [1.890114, -0.787977, 19.69206]], "positions": [[5.744716, 3.589166, 15.573308], [5.746976, 1.004932, 16.211836], [3.820954, 2.727684, 17.137639], [3.822854, 0.179499, 18.040899], [5.745449, 1.87086, 18.807871], [9.588446, -0.714837, 19.70686], [1.93228, 1.791676, 0.920908], [3.854304, 3.483846, 1.696687], [3.854162, 0.918401, 2.589674], [1.931194, 2.6374, 3.510794], [1.931941, 0.096157, 4.160424], [3.824199, 1.716823, 14.30663], [5.759028, 3.352588, 13.171475], [1.913993, 0.84003, 12.485436], [3.851491, 2.572604, 11.614253], [3.844153, 0.000573, 10.691017], [1.915737, 1.711386, 9.85949], [3.845295, 3.415314, 9.055926], [3.841028, 0.855415, 8.129117], [5.763026, 2.566353, 7.268957], [1.915955, 0.029817, 6.561016], [3.844561, 1.805687, 5.363898], [7.673896, 7.860048, 15.559762], [7.663497, 5.298385, 16.226531], [5.746201, 7.031074, 17.138191], [5.745581, 4.477694, 18.049787], [7.667492, 6.170245, 18.81624], [3.822266, 3.581018, 19.709407], [3.854546, 6.0883, 0.919759], [5.776826, 7.784213, 1.694896], [5.775114, 5.22342, 2.596338], [3.845117, 6.935274, 3.507439], [3.860414, 4.400286, 4.167104], [5.754655, 6.005293, 14.287149], [7.677305, 7.688641, 13.152957], [3.829112, 5.163176, 12.446175], [5.758914, 6.833524, 11.617749], [5.75951, 4.306744, 10.706054], [3.838085, 5.998375, 9.8716], [5.760395, 7.684273, 9.029901], [5.761044, 5.133935, 8.161003], [7.678389, 6.861804, 7.258034], [3.831516, 4.32548, 6.571689], [5.771493, 6.116421, 5.296148], [1.901607, 3.577561, 15.549116], [1.9029, 1.009102, 16.217896], [7.671092, 2.727034, 17.134945], [7.668272, 0.180942, 18.039808], [1.900793, 1.87368, 18.814712], [5.745633, -0.714986, 19.708818], [5.776275, 1.791116, 0.918198], [7.697772, 3.482803, 1.697665], [7.696785, 0.921031, 2.59398], [5.773119, 2.634926, 3.51066], [5.776244, 0.103472, 4.166731], [7.686835, 1.716613, 14.30779], [1.914731, 3.372317, 13.151545], [5.758376, 0.880041, 12.471268], [7.666216, 2.572769, 11.614341], [7.675418, 0.000518, 10.690604], [5.759962, 1.71224, 9.864743], [7.675311, 3.415095, 9.056326], [7.681282, 0.854226, 8.129628], [1.917053, 2.566085, 7.204349], [5.759605, 0.014983, 6.572619], [7.695065, 1.805727, 5.356713], [3.816962, 7.861421, 15.559578], [3.829977, 5.299042, 16.225171], [1.901623, 7.018454, 17.140751], [1.900952, 4.473889, 18.043441], [3.823075, 6.170895, 18.815351], [7.667295, 3.58105, 19.71044], [7.6983, 6.088486, 0.918714], [1.931067, 7.781134, 1.690706], [1.931266, 5.21524, 2.592822], [7.703537, 6.935408, 3.503692], [7.691904, 4.401084, 4.166551], [1.908175, 6.089979, 14.409443], [3.840839, 7.687419, 13.153454], [7.688631, 5.163419, 12.447185], [1.914451, 6.871909, 11.610194], [1.915574, 4.300454, 10.696512], [7.681614, 5.998264, 9.871914], [1.916388, 7.751447, 9.02593], [1.916747, 5.161854, 8.1274], [3.845393, 6.861405, 7.259583], [7.688433, 4.324978, 6.572147], [1.925229, 6.092437, 5.374284]]}}, {"cell": "clean Σ9(221) tilt boundary", "k_mesh": [4, 4, 2], "energy_eV": -1147066.0286513057, "stress_GPa": [[1.8334, -0.0, -0.0], [-0.0, 0.2645, -0.0], [-0.0, -0.0, -0.5815]], "total_site_moment_bohr_magnetons": 0.0, "start_made_by": "relaxation in the learned potential PET-OMat", "start_angstrom": {"symbols": ["Ir", "Ir", "Ir", "Ir", "Ir", "Ir", "Ir", "Ir", "Ir", "Ir", "Ir", "Ir", "Ir", "Ir", "Ir", "Ir", "Ir", "Ir", "Ir", "Ir", "Ir", "Ir", "Ir", "Ir", "Ir", "Ir", "Ir", "Ir", "Ir", "Ir", "Ir", "Ir", "Ir", "Ir", "Ir", "Ir", "Ir", "Ir", "Ir", "Ir", "Ir", "Ir", "Ir", "Ir", "Ir", "Ir", "Ir", "Ir", "Ir", "Ir", "Ir", "Ir", "Ir", "Ir", "Ir", "Ir", "Ir", "Ir", "Ir", "Ir", "Ir", "Ir", "Ir", "Ir", "Ir", "Ir", "Ir", "Ir", "Ir", "Ir", "Ir", "Ir", "Ir", "Ir", "Ir", "Ir", "Ir", "Ir", "Ir", "Ir", "Ir", "Ir", "Ir", "Ir", "Ir", "Ir", "Ir", "Ir", "Ir", "Ir", "Ir", "Ir", "Ir", "Ir", "Ir", "Ir"], "cell": [[8.154992, 0.0, -0.0], [-0.0, 8.154992, -0.0], [0.0, 0.0, 21.099792]], "positions": [[0.678684, 7.547526, 16.382604], [2.037849, 1.568102, 17.001145], [0.678684, 3.905621, 17.550378], [2.037849, 6.122814, 18.220064], [0.678684, 0.233562, 18.90288], [2.037849, 2.520916, 19.515899], [0.678684, 4.768518, 20.141892], [2.037849, 7.015633, 20.797578], [0.678684, 1.164961, 0.329285], [2.037849, 3.412075, 0.98497], [0.678684, 5.659678, 1.610963], [2.037849, 7.947032, 2.223982], [0.678684, 2.05778, 2.906798], [2.037849, 4.274973, 3.576485], [0.678684, 6.612492, 4.125717], [2.037849, 0.633068, 4.744258], [2.037849, 3.47003, 15.294155], [0.678684, 5.645598, 14.675613], [2.037849, 7.983117, 14.126381], [0.678684, 2.045318, 13.456694], [2.037849, 4.311058, 12.773879], [0.678684, 6.598411, 12.160859], [2.037849, 0.691023, 11.534866], [0.678684, 2.938137, 10.879181], [2.037849, 5.242457, 10.247682], [0.678684, 7.489571, 9.591996], [2.037849, 1.582182, 8.966003], [0.678684, 3.869536, 8.352984], [2.037849, 6.135276, 7.670168], [0.678684, 0.197477, 7.000481], [2.037849, 2.534996, 6.451249], [0.678684, 4.710563, 5.832708], [3.397014, 7.547526, 16.382604], [4.75618, 1.568102, 17.001145], [3.397014, 3.905621, 17.550378], [4.75618, 6.122814, 18.220064], [3.397014, 0.233562, 18.90288], [4.75618, 2.520916, 19.515899], [3.397014, 4.768518, 20.141892], [4.75618, 7.015633, 20.797578], [3.397014, 1.164961, 0.329285], [4.75618, 3.412075, 0.98497], [3.397014, 5.659678, 1.610963], [4.75618, 7.947032, 2.223982], [3.397014, 2.05778, 2.906798], [4.75618, 4.274973, 3.576485], [3.397014, 6.612492, 4.125717], [4.75618, 0.633068, 4.744258], [4.75618, 3.47003, 15.294155], [3.397014, 5.645598, 14.675613], [4.75618, 7.983117, 14.126381], [3.397014, 2.045318, 13.456694], [4.75618, 4.311058, 12.773879], [3.397014, 6.598411, 12.160859], [4.75618, 0.691023, 11.534866], [3.397014, 2.938137, 10.879181], [4.75618, 5.242457, 10.247682], [3.397014, 7.489571, 9.591996], [4.75618, 1.582182, 8.966003], [3.397014, 3.869536, 8.352984], [4.75618, 6.135276, 7.670168], [3.397014, 0.197477, 7.000481], [4.75618, 2.534996, 6.451249], [3.397014, 4.710563, 5.832708], [6.115345, 7.547526, 16.382604], [7.47451, 1.568102, 17.001145], [6.115345, 3.905621, 17.550378], [7.47451, 6.122814, 18.220064], [6.115345, 0.233562, 18.90288], [7.47451, 2.520916, 19.515899], [6.115345, 4.768518, 20.141892], [7.47451, 7.015633, 20.797578], [6.115345, 1.164961, 0.329285], [7.47451, 3.412075, 0.98497], [6.115345, 5.659678, 1.610963], [7.47451, 7.947032, 2.223982], [6.115345, 2.05778, 2.906798], [7.47451, 4.274973, 3.576485], [6.115345, 6.612492, 4.125717], [7.47451, 0.633068, 4.744258], [7.47451, 3.47003, 15.294155], [6.115345, 5.645598, 14.675613], [7.47451, 7.983117, 14.126381], [6.115345, 2.045318, 13.456694], [7.47451, 4.311058, 12.773879], [6.115345, 6.598411, 12.160859], [7.47451, 0.691023, 11.534866], [6.115345, 2.938137, 10.879181], [7.47451, 5.242457, 10.247682], [6.115345, 7.489571, 9.591996], [7.47451, 1.582182, 8.966003], [6.115345, 3.869536, 8.352984], [7.47451, 6.135276, 7.670168], [6.115345, 0.197477, 7.000481], [7.47451, 2.534996, 6.451249], [6.115345, 4.710563, 5.832708]]}, "relaxed_by_dft_angstrom": {"symbols": ["Ir", "Ir", "Ir", "Ir", "Ir", "Ir", "Ir", "Ir", "Ir", "Ir", "Ir", "Ir", "Ir", "Ir", "Ir", "Ir", "Ir", "Ir", "Ir", "Ir", "Ir", "Ir", "Ir", "Ir", "Ir", "Ir", "Ir", "Ir", "Ir", "Ir", "Ir", "Ir", "Ir", "Ir", "Ir", "Ir", "Ir", "Ir", "Ir", "Ir", "Ir", "Ir", "Ir", "Ir", "Ir", "Ir", "Ir", "Ir", "Ir", "Ir", "Ir", "Ir", "Ir", "Ir", "Ir", "Ir", "Ir", "Ir", "Ir", "Ir", "Ir", "Ir", "Ir", "Ir", "Ir", "Ir", "Ir", "Ir", "Ir", "Ir", "Ir", "Ir", "Ir", "Ir", "Ir", "Ir", "Ir", "Ir", "Ir", "Ir", "Ir", "Ir", "Ir", "Ir", "Ir", "Ir", "Ir", "Ir", "Ir", "Ir", "Ir", "Ir", "Ir", "Ir", "Ir", "Ir"], "cell": [[8.154992, 0.0, 0.0], [0.0, 8.154992, 0.0], [0.0, 0.0, 21.099792]], "positions": [[0.678684, 7.545888, 16.38492], [2.037849, 1.570684, 17.001406], [0.678684, 3.912919, 17.555837], [2.037849, 6.133328, 18.237597], [0.678684, 0.245421, 18.905398], [2.037849, 2.519576, 19.513213], [0.678684, 4.77002, 20.144828], [2.037849, 7.016906, 20.796733], [0.678684, 1.163688, 0.330129], [2.037849, 3.410573, 0.982035], [0.678684, 5.661018, 1.613649], [2.037849, 7.935173, 2.221464], [0.678684, 2.047265, 2.889265], [2.037849, 4.267675, 3.571025], [0.678684, 6.609909, 4.125457], [2.037849, 0.634706, 4.741943], [2.037849, 3.468392, 15.291839], [0.678684, 5.64818, 14.675353], [2.037849, 7.990415, 14.120921], [0.678684, 2.055832, 13.439161], [2.037849, 4.322917, 12.77136], [0.678684, 6.597072, 12.163545], [2.037849, 0.692524, 11.531931], [0.678684, 2.93941, 10.880025], [2.037849, 5.241184, 10.246837], [0.678684, 7.488069, 9.594932], [2.037849, 1.583522, 8.963317], [0.678684, 3.857677, 8.355502], [2.037849, 6.124761, 7.687701], [0.678684, 0.190179, 7.005941], [2.037849, 2.532413, 6.45151], [0.678684, 4.712202, 5.835024], [3.397014, 7.545888, 16.38492], [4.75618, 1.570684, 17.001406], [3.397014, 3.912919, 17.555837], [4.75618, 6.133328, 18.237597], [3.397014, 0.245421, 18.905398], [4.75618, 2.519576, 19.513213], [3.397014, 4.77002, 20.144828], [4.75618, 7.016906, 20.796733], [3.397014, 1.163688, 0.330129], [4.75618, 3.410573, 0.982035], [3.397014, 5.661018, 1.613649], [4.75618, 7.935173, 2.221464], [3.397014, 2.047265, 2.889265], [4.75618, 4.267675, 3.571025], [3.397014, 6.609909, 4.125457], [4.75618, 0.634706, 4.741943], [4.75618, 3.468392, 15.291839], [3.397014, 5.64818, 14.675353], [4.75618, 7.990415, 14.120921], [3.397014, 2.055832, 13.439161], [4.75618, 4.322917, 12.77136], [3.397014, 6.597072, 12.163545], [4.75618, 0.692524, 11.531931], [3.397014, 2.93941, 10.880025], [4.75618, 5.241184, 10.246837], [3.397014, 7.488069, 9.594932], [4.75618, 1.583522, 8.963317], [3.397014, 3.857677, 8.355502], [4.75618, 6.124761, 7.687701], [3.397014, 0.190179, 7.005941], [4.75618, 2.532413, 6.45151], [3.397014, 4.712202, 5.835024], [6.115345, 7.545888, 16.38492], [7.47451, 1.570684, 17.001406], [6.115345, 3.912919, 17.555837], [7.47451, 6.133328, 18.237597], [6.115345, 0.245421, 18.905398], [7.47451, 2.519576, 19.513213], [6.115345, 4.77002, 20.144828], [7.47451, 7.016906, 20.796733], [6.115345, 1.163688, 0.330129], [7.47451, 3.410573, 0.982035], [6.115345, 5.661018, 1.613649], [7.47451, 7.935173, 2.221464], [6.115345, 2.047265, 2.889265], [7.47451, 4.267675, 3.571025], [6.115345, 6.609909, 4.125457], [7.47451, 0.634706, 4.741943], [7.47451, 3.468392, 15.291839], [6.115345, 5.64818, 14.675353], [7.47451, 7.990415, 14.120921], [6.115345, 2.055832, 13.439161], [7.47451, 4.322917, 12.77136], [6.115345, 6.597072, 12.163545], [7.47451, 0.692524, 11.531931], [6.115345, 2.93941, 10.880025], [7.47451, 5.241184, 10.246837], [6.115345, 7.488069, 9.594932], [7.47451, 1.583522, 8.963317], [6.115345, 3.857677, 8.355502], [7.47451, 6.124761, 7.687701], [6.115345, 0.190179, 7.005941], [7.47451, 2.532413, 6.45151], [6.115345, 4.712202, 5.835024]]}}, {"cell": "Σ9(221) tilt boundary with one W", "site": "in place of one Ir, 0.1 Å from site 6, with like sites only 2.70 Å apart, 12 neighbours at 2.63–2.76 Å and the next at 3.79", "energy_from_the_grain_eV": -0.282, "k_mesh": [4, 4, 2], "energy_eV": -1145516.189643416, "stress_GPa": [[1.5295, -0.0, -0.0], [-0.0, -0.1018, -0.2088], [-0.0, -0.2088, -0.7628]], "total_site_moment_bohr_magnetons": 0.0, "start_made_by": "relaxation in the learned potential PET-OMat", "start_angstrom": {"symbols": ["Ir", "Ir", "Ir", "Ir", "Ir", "Ir", "Ir", "Ir", "Ir", "Ir", "W", "Ir", "Ir", "Ir", "Ir", "Ir", "Ir", "Ir", "Ir", "Ir", "Ir", "Ir", "Ir", "Ir", "Ir", "Ir", "Ir", "Ir", "Ir", "Ir", "Ir", "Ir", "Ir", "Ir", "Ir", "Ir", "Ir", "Ir", "Ir", "Ir", "Ir", "Ir", "Ir", "Ir", "Ir", "Ir", "Ir", "Ir", "Ir", "Ir", "Ir", "Ir", "Ir", "Ir", "Ir", "Ir", "Ir", "Ir", "Ir", "Ir", "Ir", "Ir", "Ir", "Ir", "Ir", "Ir", "Ir", "Ir", "Ir", "Ir", "Ir", "Ir", "Ir", "Ir", "Ir", "Ir", "Ir", "Ir", "Ir", "Ir", "Ir", "Ir", "Ir", "Ir", "Ir", "Ir", "Ir", "Ir", "Ir", "Ir", "Ir", "Ir", "Ir", "Ir", "Ir", "Ir"], "cell": [[8.154992, 0.0, 0.0], [0.0, 8.154992, 0.0], [0.0, 0.0, 21.099792]], "positions": [[0.679628, 7.549177, 16.390837], [2.036979, 1.574867, 17.002528], [0.679628, 3.925599, 17.536418], [2.035405, 6.138823, 18.245446], [0.679628, 0.251285, 18.912911], [2.038627, 2.516337, 19.522015], [0.679628, 4.772095, 20.162063], [2.024214, 7.007023, 20.80766], [0.679628, 1.169764, 0.334319], [2.025442, 3.423885, 0.988768], [0.679628, 5.657693, 1.668941], [2.033964, 7.929497, 2.21935], [0.679628, 2.041609, 2.889741], [2.028027, 4.26197, 3.565112], [0.679628, 6.610955, 4.131972], [2.03736, 0.653277, 4.74056], [2.040487, 3.468288, 15.292453], [0.679628, 5.649266, 14.683353], [2.037496, 7.992383, 14.124363], [0.679628, 2.057988, 13.442121], [2.038996, 4.326393, 12.774697], [0.679628, 6.600435, 12.168896], [2.039093, 0.696546, 11.53593], [0.679628, 2.943895, 10.884723], [2.038225, 5.246028, 10.2508], [0.679628, 7.493757, 9.59943], [2.040062, 1.588468, 8.969276], [0.679628, 3.861633, 8.360693], [2.035681, 6.131057, 7.690353], [0.679628, 0.20517, 7.016022], [2.04143, 2.540884, 6.459091], [0.679628, 4.712445, 5.840688], [3.399485, 7.550238, 16.38274], [4.757124, 1.580094, 17.016279], [3.393136, 3.917746, 17.564009], [4.757124, 6.138363, 18.245258], [3.409542, 0.258164, 18.889391], [4.757124, 2.526111, 19.528708], [3.403596, 4.775977, 20.151214], [4.757124, 7.016968, 20.80978], [3.40999, 1.136861, 0.329849], [4.757124, 3.420363, 0.985083], [3.353863, 5.663579, 1.624763], [4.757124, 7.927517, 2.228162], [3.413994, 2.068977, 2.894225], [4.757124, 4.270047, 3.575502], [3.398698, 6.620146, 4.141965], [4.757124, 0.643833, 4.743506], [4.757124, 3.467989, 15.299335], [3.398538, 5.650252, 14.679001], [4.757124, 7.990874, 14.119652], [3.398665, 2.057993, 13.443536], [4.757124, 4.325474, 12.777151], [3.397652, 6.600697, 12.166965], [4.757124, 0.695319, 11.533021], [3.398347, 2.943497, 10.885419], [4.757124, 5.245615, 10.253145], [3.397803, 7.492502, 9.597415], [4.757124, 1.588766, 8.965609], [3.398601, 3.862768, 8.361714], [4.757124, 6.131968, 7.698262], [3.397389, 0.194146, 7.006333], [4.757124, 2.540269, 6.454184], [3.402311, 4.725834, 5.844252], [6.114762, 7.550238, 16.38274], [7.477268, 1.574867, 17.002528], [6.121112, 3.917746, 17.564009], [7.478843, 6.138823, 18.245446], [6.104705, 0.258164, 18.889391], [7.47562, 2.516337, 19.522015], [6.110652, 4.775977, 20.151214], [7.490033, 7.007023, 20.80766], [6.104258, 1.136861, 0.329849], [7.488805, 3.423885, 0.988768], [6.160384, 5.663579, 1.624763], [7.480284, 7.929497, 2.21935], [6.100253, 2.068977, 2.894225], [7.486221, 4.26197, 3.565112], [6.11555, 6.620146, 4.141965], [7.476888, 0.653277, 4.74056], [7.47376, 3.468288, 15.292453], [6.11571, 5.650252, 14.679001], [7.476752, 7.992383, 14.124363], [6.115583, 2.057993, 13.443536], [7.475252, 4.326393, 12.774697], [6.116596, 6.600697, 12.166965], [7.475155, 0.696546, 11.53593], [6.115901, 2.943497, 10.885419], [7.476022, 5.246028, 10.2508], [6.116444, 7.492502, 9.597415], [7.474185, 1.588468, 8.969276], [6.115647, 3.862768, 8.361714], [7.478567, 6.131057, 7.690353], [6.116859, 0.194146, 7.006333], [7.472818, 2.540884, 6.459091], [6.111936, 4.725834, 5.844252]]}, "relaxed_by_dft_angstrom": {"symbols": ["Ir", "Ir", "Ir", "Ir", "Ir", "Ir", "Ir", "Ir", "Ir", "Ir", "W", "Ir", "Ir", "Ir", "Ir", "Ir", "Ir", "Ir", "Ir", "Ir", "Ir", "Ir", "Ir", "Ir", "Ir", "Ir", "Ir", "Ir", "Ir", "Ir", "Ir", "Ir", "Ir", "Ir", "Ir", "Ir", "Ir", "Ir", "Ir", "Ir", "Ir", "Ir", "Ir", "Ir", "Ir", "Ir", "Ir", "Ir", "Ir", "Ir", "Ir", "Ir", "Ir", "Ir", "Ir", "Ir", "Ir", "Ir", "Ir", "Ir", "Ir", "Ir", "Ir", "Ir", "Ir", "Ir", "Ir", "Ir", "Ir", "Ir", "Ir", "Ir", "Ir", "Ir", "Ir", "Ir", "Ir", "Ir", "Ir", "Ir", "Ir", "Ir", "Ir", "Ir", "Ir", "Ir", "Ir", "Ir", "Ir", "Ir", "Ir", "Ir", "Ir", "Ir", "Ir", "Ir"], "cell": [[8.154992, 0.0, 0.0], [0.0, 8.154992, 0.0], [0.0, 0.0, 21.099792]], "positions": [[0.679628, 7.547379, 16.392515], [2.040222, 1.572448, 17.000629], [0.679628, 3.922869, 17.539955], [2.034584, 6.134717, 18.24039], [0.679628, 0.251017, 18.912434], [2.038165, 2.515262, 19.520318], [0.679628, 4.769658, 20.16501], [2.021414, 7.006267, 20.806595], [0.679628, 1.168119, 0.334483], [2.025449, 3.416396, 0.989665], [0.679628, 5.651792, 1.68483], [2.033016, 7.934817, 2.217014], [0.679628, 2.045563, 2.889901], [2.030797, 4.258216, 3.570912], [0.679628, 6.60755, 4.134568], [2.03527, 0.651704, 4.743454], [2.040831, 3.470065, 15.292192], [0.679628, 5.650709, 14.680592], [2.036667, 7.99396, 14.126568], [0.679628, 2.059359, 13.44519], [2.038362, 4.326752, 12.773876], [0.679628, 6.601867, 12.167178], [2.038891, 0.697735, 11.53735], [0.679628, 2.945052, 10.884368], [2.038269, 5.249014, 10.249619], [0.679628, 7.497314, 9.598974], [2.039732, 1.590115, 8.971981], [0.679628, 3.863184, 8.361257], [2.036308, 6.134739, 7.687449], [0.679628, 0.206364, 7.013093], [2.040489, 2.543477, 6.459133], [0.679628, 4.712284, 5.842406], [3.401546, 7.546626, 16.383337], [4.757124, 1.579751, 17.018483], [3.392398, 3.917522, 17.563819], [4.757124, 6.133206, 18.245982], [3.410727, 0.254117, 18.891482], [4.757124, 2.528252, 19.52274], [3.399934, 4.773419, 20.155749], [4.757124, 7.015133, 20.807307], [3.409725, 1.139515, 0.329527], [4.757124, 3.418871, 0.984205], [3.357357, 5.661295, 1.621336], [4.757124, 7.926744, 2.227941], [3.417025, 2.062665, 2.892045], [4.757124, 4.267567, 3.579625], [3.397468, 6.621997, 4.137321], [4.757124, 0.640011, 4.74491], [4.757124, 3.467665, 15.297129], [3.398338, 5.650856, 14.67729], [4.757124, 7.994469, 14.122193], [3.398909, 2.05826, 13.443933], [4.757124, 4.326323, 12.776951], [3.397282, 6.602234, 12.166853], [4.757124, 0.697016, 11.535571], [3.398486, 2.945513, 10.884008], [4.757124, 5.247862, 10.252225], [3.398313, 7.495287, 9.598923], [4.757124, 1.591616, 8.965642], [3.39903, 3.867517, 8.359526], [4.757124, 6.136888, 7.695834], [3.397363, 0.196037, 7.00655], [4.757124, 2.539366, 6.454469], [3.402929, 4.72732, 5.841255], [6.112702, 7.546626, 16.383337], [7.474026, 1.572448, 17.000629], [6.12185, 3.917522, 17.563819], [7.479664, 6.134717, 18.24039], [6.103521, 0.254117, 18.891482], [7.476082, 2.515262, 19.520318], [6.114314, 4.773419, 20.155749], [7.492834, 7.006267, 20.806595], [6.104523, 1.139515, 0.329527], [7.488799, 3.416396, 0.989665], [6.156891, 5.661295, 1.621336], [7.481231, 7.934817, 2.217014], [6.097223, 2.062665, 2.892045], [7.483451, 4.258216, 3.570912], [6.116779, 6.621997, 4.137321], [7.478978, 0.651704, 4.743454], [7.473417, 3.470065, 15.292192], [6.11591, 5.650856, 14.67729], [7.477581, 7.99396, 14.126568], [6.115339, 2.05826, 13.443933], [7.475886, 4.326752, 12.773876], [6.116965, 6.602234, 12.166853], [7.475356, 0.697735, 11.53735], [6.115762, 2.945513, 10.884008], [7.475979, 5.249014, 10.249619], [6.115935, 7.495287, 9.598923], [7.474516, 1.590115, 8.971981], [6.115218, 3.867517, 8.359526], [7.47794, 6.134739, 7.687449], [6.116885, 0.196037, 7.00655], [7.473759, 2.543477, 6.459133], [6.111318, 4.72732, 5.841255]]}}, {"cell": "Σ9(221) tilt boundary with one W", "site": "in place of one Ir, 0.0 Å from site 5, with like sites only 2.72 Å apart, 12 neighbours at 2.66–2.73 Å and the next at 3.79", "energy_from_the_grain_eV": 0.081, "k_mesh": [4, 4, 2], "energy_eV": -1145515.8273609204, "stress_GPa": [[1.4102, -0.0, -0.0], [-0.0, -0.1897, 0.1704], [-0.0, 0.1704, -0.8261]], "total_site_moment_bohr_magnetons": 0.0, "start_made_by": "relaxation in the learned potential PET-OMat", "start_angstrom": {"symbols": ["Ir", "Ir", "Ir", "Ir", "Ir", "Ir", "Ir", "Ir", "Ir", "Ir", "Ir", "Ir", "Ir", "Ir", "Ir", "Ir", "Ir", "Ir", "Ir", "Ir", "Ir", "Ir", "Ir", "Ir", "Ir", "Ir", "Ir", "Ir", "Ir", "Ir", "Ir", "Ir", "Ir", "Ir", "Ir", "Ir", "Ir", "Ir", "Ir", "Ir", "Ir", "Ir", "Ir", "Ir", "Ir", "Ir", "Ir", "Ir", "Ir", "Ir", "Ir", "Ir", "Ir", "Ir", "Ir", "Ir", "Ir", "Ir", "Ir", "Ir", "Ir", "Ir", "Ir", "Ir", "Ir", "Ir", "Ir", "Ir", "Ir", "Ir", "Ir", "Ir", "Ir", "Ir", "Ir", "W", "Ir", "Ir", "Ir", "Ir", "Ir", "Ir", "Ir", "Ir", "Ir", "Ir", "Ir", "Ir", "Ir", "Ir", "Ir", "Ir", "Ir", "Ir", "Ir", "Ir"], "cell": [[8.154992, 0.0, 0.0], [0.0, 8.154992, 0.0], [0.0, 0.0, 21.099792]], "positions": [[0.678358, 7.552362, 16.387903], [2.038119, 1.573233, 16.99934], [0.678756, 3.926444, 17.555937], [2.034603, 6.147269, 18.247272], [0.676603, 0.258079, 18.909574], [2.04596, 2.546163, 19.49513], [0.676321, 4.782825, 20.153418], [2.044626, 7.035138, 20.801678], [0.666945, 1.170528, 0.343841], [2.05085, 3.401735, 0.97837], [0.67071, 5.690305, 1.629075], [1.996485, 7.949599, 2.226693], [0.668813, 2.052168, 2.874587], [2.048084, 4.31046, 3.569378], [0.692242, 6.641633, 4.153279], [2.045715, 0.660622, 4.737907], [2.039169, 3.47015, 15.294367], [0.679801, 5.649007, 14.680007], [2.038768, 7.988708, 14.125519], [0.679662, 2.052484, 13.444155], [2.039043, 4.319339, 12.775969], [0.679946, 6.593608, 12.16886], [2.039265, 0.686613, 11.536052], [0.679837, 2.933277, 10.886511], [2.03876, 5.236219, 10.253404], [0.678844, 7.479254, 9.597943], [2.038766, 1.57335, 8.970933], [0.6815, 3.852476, 8.367074], [2.038643, 6.113597, 7.689828], [0.681119, 0.176499, 7.003482], [2.041282, 2.523776, 6.471114], [0.672554, 4.684147, 5.836641], [3.397958, 7.549433, 16.388758], [4.757797, 1.573233, 16.99934], [3.397958, 3.915052, 17.562784], [4.761313, 6.147269, 18.247272], [3.397958, 0.257658, 18.909886], [4.749956, 2.546163, 19.49513], [3.397958, 4.790211, 20.154873], [4.75129, 7.035138, 20.801678], [3.397958, 1.177815, 0.332929], [4.745067, 3.401735, 0.97837], [3.397958, 5.680625, 1.614404], [4.799432, 7.949599, 2.226693], [3.397958, 2.059359, 2.886211], [4.747833, 4.31046, 3.569378], [3.397958, 6.623372, 4.12597], [4.750202, 0.660622, 4.737907], [4.756747, 3.47015, 15.294367], [3.397958, 5.64935, 14.68136], [4.757149, 7.988708, 14.125519], [3.397958, 2.0531, 13.445121], [4.756874, 4.319339, 12.775969], [3.397958, 6.593578, 12.169225], [4.756652, 0.686613, 11.536052], [3.397958, 2.933372, 10.886643], [4.757156, 5.236219, 10.253404], [3.397958, 7.479161, 9.59775], [4.757151, 1.57335, 8.970933], [3.397958, 3.851498, 8.365153], [4.757273, 6.113597, 7.689828], [3.397958, 0.178198, 7.004619], [4.754634, 2.523776, 6.471114], [3.397958, 4.699457, 5.841761], [6.117558, 7.552362, 16.387903], [7.475454, 1.579244, 17.011166], [6.117161, 3.926444, 17.555937], [7.475454, 6.134902, 18.217776], [6.119314, 0.258079, 18.909574], [7.475454, 2.533015, 19.521707], [6.119596, 4.782825, 20.153418], [7.475454, 7.038593, 20.817864], [6.128971, 1.170528, 0.343841], [7.475454, 3.434161, 0.987797], [6.125206, 5.690305, 1.629075], [7.475454, 7.920876, 2.245508], [6.127103, 2.052168, 2.874587], [7.475454, 4.286126, 3.575372], [6.103675, 6.641633, 4.153279], [7.475454, 0.654275, 4.750049], [7.475454, 3.467283, 15.294431], [6.116115, 5.649007, 14.680007], [7.475454, 7.987431, 14.123285], [6.116255, 2.052484, 13.444155], [7.475454, 4.318937, 12.776839], [6.11597, 6.593608, 12.16886], [7.475454, 0.687162, 11.536854], [6.11608, 2.933277, 10.886511], [7.475454, 5.236572, 10.254631], [6.117072, 7.479254, 9.597943], [7.475454, 1.572193, 8.972204], [6.114416, 3.852476, 8.367074], [7.475454, 6.113341, 7.692823], [6.114797, 0.176499, 7.003482], [7.475454, 2.525058, 6.48192], [6.123362, 4.684147, 5.836641]]}, "relaxed_by_dft_angstrom": {"symbols": ["Ir", "Ir", "Ir", "Ir", "Ir", "Ir", "Ir", "Ir", "Ir", "Ir", "Ir", "Ir", "Ir", "Ir", "Ir", "Ir", "Ir", "Ir", "Ir", "Ir", "Ir", "Ir", "Ir", "Ir", "Ir", "Ir", "Ir", "Ir", "Ir", "Ir", "Ir", "Ir", "Ir", "Ir", "Ir", "Ir", "Ir", "Ir", "Ir", "Ir", "Ir", "Ir", "Ir", "Ir", "Ir", "Ir", "Ir", "Ir", "Ir", "Ir", "Ir", "Ir", "Ir", "Ir", "Ir", "Ir", "Ir", "Ir", "Ir", "Ir", "Ir", "Ir", "Ir", "Ir", "Ir", "Ir", "Ir", "Ir", "Ir", "Ir", "Ir", "Ir", "Ir", "Ir", "Ir", "W", "Ir", "Ir", "Ir", "Ir", "Ir", "Ir", "Ir", "Ir", "Ir", "Ir", "Ir", "Ir", "Ir", "Ir", "Ir", "Ir", "Ir", "Ir", "Ir", "Ir"], "cell": [[8.154992, 0.0, 0.0], [0.0, 8.154992, 0.0], [0.0, 0.0, 21.099792]], "positions": [[0.679685, 7.553987, 16.386679], [2.036418, 1.574096, 17.002451], [0.679239, 3.926777, 17.556355], [2.034602, 6.145279, 18.242766], [0.67491, 0.2567, 18.910158], [2.045444, 2.547702, 19.495218], [0.675575, 4.779902, 20.153507], [2.043515, 7.035868, 20.801077], [0.666307, 1.17132, 0.3448], [2.053613, 3.397357, 0.979301], [0.673792, 5.681911, 1.626852], [1.999518, 7.953838, 2.22763], [0.669799, 2.054292, 2.881552], [2.051197, 4.307503, 3.570955], [0.691272, 6.636753, 4.145386], [2.039651, 0.6491, 4.742112], [2.03989, 3.466885, 15.293313], [0.679312, 5.647769, 14.681432], [2.039591, 7.985889, 14.122344], [0.6781, 2.050916, 13.445432], [2.03804, 4.319099, 12.776297], [0.679683, 6.593667, 12.167986], [2.040213, 0.687837, 11.537385], [0.680041, 2.934403, 10.885757], [2.039499, 5.237605, 10.252811], [0.677704, 7.481355, 9.597553], [2.038699, 1.577068, 8.971807], [0.681361, 3.851968, 8.36402], [2.039919, 6.117846, 7.688292], [0.68307, 0.181902, 7.007894], [2.042105, 2.529285, 6.465381], [0.671096, 4.695103, 5.838326], [3.397958, 7.554798, 16.387141], [4.759498, 1.574096, 17.002451], [3.397958, 3.921654, 17.557305], [4.761314, 6.145279, 18.242766], [3.397958, 0.255944, 18.911354], [4.750472, 2.547702, 19.495218], [3.397958, 4.788309, 20.155002], [4.752401, 7.035868, 20.801077], [3.397958, 1.173391, 0.330467], [4.742304, 3.397357, 0.979301], [3.397958, 5.68073, 1.612257], [4.796398, 7.953838, 2.22763], [3.397958, 2.064376, 2.890697], [4.744719, 4.307503, 3.570955], [3.397958, 6.620498, 4.120107], [4.756265, 0.6491, 4.742112], [4.756026, 3.466885, 15.293313], [3.397958, 5.648124, 14.683866], [4.756326, 7.985889, 14.122344], [3.397958, 2.052661, 13.447696], [4.757876, 4.319099, 12.776297], [3.397958, 6.592442, 12.169557], [4.755703, 0.687837, 11.537385], [3.397958, 2.935222, 10.887258], [4.756418, 5.237605, 10.252811], [3.397958, 7.48252, 9.598348], [4.757217, 1.577068, 8.971807], [3.397958, 3.852461, 8.366709], [4.755997, 6.117846, 7.688292], [3.397958, 0.183238, 7.007766], [4.753812, 2.529285, 6.465381], [3.397958, 4.705526, 5.844356], [6.116231, 7.553987, 16.386679], [7.475454, 1.580565, 17.010243], [6.116677, 3.926777, 17.556355], [7.475454, 6.133216, 18.212528], [6.121006, 0.2567, 18.910158], [7.475454, 2.530938, 19.51804], [6.120341, 4.779902, 20.153507], [7.475454, 7.037963, 20.821371], [6.129609, 1.17132, 0.3448], [7.475454, 3.430887, 0.987368], [6.122124, 5.681911, 1.626852], [7.475454, 7.921307, 2.251792], [6.126117, 2.054292, 2.881552], [7.475454, 4.283859, 3.576169], [6.104644, 6.636753, 4.145386], [7.475454, 0.644036, 4.758722], [7.475454, 3.468253, 15.295145], [6.116605, 5.647769, 14.681432], [7.475454, 7.984989, 14.124286], [6.117817, 2.050916, 13.445432], [7.475454, 4.318468, 12.776527], [6.116233, 6.593667, 12.167986], [7.475454, 0.686948, 11.538621], [6.115876, 2.934403, 10.885757], [7.475454, 5.236281, 10.251581], [6.118212, 7.481355, 9.597553], [7.475454, 1.575195, 8.972413], [6.114555, 3.851968, 8.36402], [7.475454, 6.115234, 7.691856], [6.112847, 0.181902, 7.007894], [7.475454, 2.520547, 6.475948], [6.12482, 4.695103, 5.838326]]}}, {"cell": "Σ9(221) tilt boundary with one W", "site": "in place of one Ir, 0.0 Å from site 4, with like sites only 2.72 Å apart, 11 neighbours at 2.67–2.73 Å and the next at 3.81", "energy_from_the_grain_eV": 0.14, "k_mesh": [4, 4, 2], "energy_eV": -1145515.7678918974, "stress_GPa": [[1.3558, -0.0, -0.0], [-0.0, -0.2857, 0.0589], [-0.0, 0.0589, -0.6954]], "total_site_moment_bohr_magnetons": 0.0, "start_made_by": "relaxation in the learned potential PET-OMat", "start_angstrom": {"symbols": ["Ir", "Ir", "Ir", "Ir", "Ir", "Ir", "Ir", "Ir", "Ir", "Ir", "Ir", "Ir", "Ir", "Ir", "Ir", "Ir", "Ir", "Ir", "Ir", "Ir", "Ir", "Ir", "Ir", "Ir", "Ir", "Ir", "Ir", "Ir", "W", "Ir", "Ir", "Ir", "Ir", "Ir", "Ir", "Ir", "Ir", "Ir", "Ir", "Ir", "Ir", "Ir", "Ir", "Ir", "Ir", "Ir", "Ir", "Ir", "Ir", "Ir", "Ir", "Ir", "Ir", "Ir", "Ir", "Ir", "Ir", "Ir", "Ir", "Ir", "Ir", "Ir", "Ir", "Ir", "Ir", "Ir", "Ir", "Ir", "Ir", "Ir", "Ir", "Ir", "Ir", "Ir", "Ir", "Ir", "Ir", "Ir", "Ir", "Ir", "Ir", "Ir", "Ir", "Ir", "Ir", "Ir", "Ir", "Ir", "Ir", "Ir", "Ir", "Ir", "Ir", "Ir", "Ir", "Ir"], "cell": [[8.154992, 0.0, 0.0], [0.0, 8.154992, 0.0], [0.0, 0.0, 21.099792]], "positions": [[0.681626, 7.55987, 16.387927], [2.038793, 1.585012, 17.011847], [0.679807, 3.926519, 17.560013], [2.038793, 6.148914, 18.242974], [0.679761, 0.260682, 18.910238], [2.038793, 2.53478, 19.520903], [0.679971, 4.787339, 20.149561], [2.038793, 7.034876, 20.800991], [0.679525, 1.179159, 0.337685], [2.038793, 3.429216, 0.984575], [0.680759, 5.68413, 1.620743], [2.038793, 7.949687, 2.229562], [0.678626, 2.068769, 2.892663], [2.038793, 4.290145, 3.561177], [0.68266, 6.628759, 4.154643], [2.038793, 0.661338, 4.736707], [2.038793, 3.467987, 15.296423], [0.677029, 5.649171, 14.684321], [2.038793, 7.979219, 14.116664], [0.681807, 2.049312, 13.446288], [2.038793, 4.309998, 12.801565], [0.684647, 6.587036, 12.161443], [2.038793, 0.686753, 11.532901], [0.682372, 2.931764, 10.881186], [2.038793, 5.245943, 10.21027], [0.690733, 7.471031, 9.588518], [2.038793, 1.575464, 8.970399], [0.689081, 3.854009, 8.356832], [2.038793, 6.112079, 7.683791], [0.689427, 0.17548, 7.008102], [2.038793, 2.510909, 6.472974], [0.691657, 4.673021, 5.827602], [3.39596, 7.55987, 16.387927], [4.757735, 1.580933, 17.010498], [3.397779, 3.926519, 17.560013], [4.756604, 6.149142, 18.24331], [3.397825, 0.260682, 18.910238], [4.757345, 2.535347, 19.519918], [3.397616, 4.787339, 20.149561], [4.75751, 7.034916, 20.802881], [3.398061, 1.179159, 0.337685], [4.75829, 3.42917, 0.984029], [3.396827, 5.68413, 1.620743], [4.757017, 7.949072, 2.233213], [3.39896, 2.068769, 2.892663], [4.763641, 4.302257, 3.549881], [3.394926, 6.628759, 4.154643], [4.758266, 0.661826, 4.746673], [4.759688, 3.465716, 15.293878], [3.400557, 5.649171, 14.684321], [4.756873, 7.979748, 14.124662], [3.395779, 2.049312, 13.446288], [4.754074, 4.319789, 12.77447], [3.392939, 6.587036, 12.161443], [4.766571, 0.696401, 11.554487], [3.395214, 2.931764, 10.881186], [4.765336, 5.235216, 10.252297], [3.386853, 7.471031, 9.588518], [4.771191, 1.549154, 8.971097], [3.388505, 3.854009, 8.356832], [4.721386, 6.104321, 7.698432], [3.38816, 0.17548, 7.008102], [4.775203, 2.534701, 6.471375], [3.385929, 4.673021, 5.827602], [6.116289, 7.557709, 16.388673], [7.474844, 1.580933, 17.010498], [6.116289, 3.927669, 17.558186], [7.475974, 6.149142, 18.24331], [6.116289, 0.259824, 18.911413], [7.475233, 2.535347, 19.519918], [6.116289, 4.787707, 20.147469], [7.475068, 7.034916, 20.802881], [6.116289, 1.17858, 0.338304], [7.474289, 3.42917, 0.984029], [6.116289, 5.686082, 1.617756], [7.475561, 7.949072, 2.233213], [6.116289, 2.067156, 2.89367], [7.468937, 4.302257, 3.549881], [6.116289, 6.627098, 4.159394], [7.474312, 0.661826, 4.746673], [7.47289, 3.465716, 15.293878], [6.116289, 5.646857, 14.685415], [7.475705, 7.979748, 14.124662], [6.116289, 2.050083, 13.443537], [7.478504, 4.319789, 12.77447], [6.116289, 6.59047, 12.165681], [7.466008, 0.696401, 11.554487], [6.116289, 2.937426, 10.881815], [7.467242, 5.235216, 10.252297], [6.116289, 7.477028, 9.590641], [7.461387, 1.549154, 8.971097], [6.116289, 3.853467, 8.367063], [7.511192, 6.104321, 7.698432], [6.116289, 0.151769, 6.999392], [7.457376, 2.534701, 6.471375], [6.116289, 4.693774, 5.838303]]}, "relaxed_by_dft_angstrom": {"symbols": ["Ir", "Ir", "Ir", "Ir", "Ir", "Ir", "Ir", "Ir", "Ir", "Ir", "Ir", "Ir", "Ir", "Ir", "Ir", "Ir", "Ir", "Ir", "Ir", "Ir", "Ir", "Ir", "Ir", "Ir", "Ir", "Ir", "Ir", "Ir", "W", "Ir", "Ir", "Ir", "Ir", "Ir", "Ir", "Ir", "Ir", "Ir", "Ir", "Ir", "Ir", "Ir", "Ir", "Ir", "Ir", "Ir", "Ir", "Ir", "Ir", "Ir", "Ir", "Ir", "Ir", "Ir", "Ir", "Ir", "Ir", "Ir", "Ir", "Ir", "Ir", "Ir", "Ir", "Ir", "Ir", "Ir", "Ir", "Ir", "Ir", "Ir", "Ir", "Ir", "Ir", "Ir", "Ir", "Ir", "Ir", "Ir", "Ir", "Ir", "Ir", "Ir", "Ir", "Ir", "Ir", "Ir", "Ir", "Ir", "Ir", "Ir", "Ir", "Ir", "Ir", "Ir", "Ir", "Ir"], "cell": [[8.154992, 0.0, 0.0], [0.0, 8.154992, 0.0], [0.0, 0.0, 21.099792]], "positions": [[0.681396, 7.562168, 16.38809], [2.038793, 1.586544, 17.016494], [0.67972, 3.929379, 17.558208], [2.038793, 6.146654, 18.242628], [0.679725, 0.258945, 18.911232], [2.038793, 2.534725, 19.52139], [0.680113, 4.785269, 20.152378], [2.038793, 7.032037, 20.800714], [0.679865, 1.17714, 0.335796], [2.038793, 3.423256, 0.987395], [0.680191, 5.677122, 1.620706], [2.038793, 7.950832, 2.229232], [0.678764, 2.062437, 2.897404], [2.038793, 4.281497, 3.566718], [0.683694, 6.623511, 4.141854], [2.038793, 0.648995, 4.739786], [2.038793, 3.45922, 15.295499], [0.67909, 5.648064, 14.685854], [2.038793, 7.974513, 14.115099], [0.683147, 2.049294, 13.448112], [2.038793, 4.311648, 12.806098], [0.685631, 6.590124, 12.158659], [2.038793, 0.687493, 11.536989], [0.683939, 2.936557, 10.880845], [2.038793, 5.248192, 10.206585], [0.689424, 7.475742, 9.588314], [2.038793, 1.575833, 8.975442], [0.691693, 3.854836, 8.354826], [2.038793, 6.124751, 7.665501], [0.690321, 0.184365, 7.013363], [2.038793, 2.51136, 6.46783], [0.694559, 4.678993, 5.828845], [3.39619, 7.562168, 16.38809], [4.757891, 1.580642, 17.01192], [3.397866, 3.929379, 17.558208], [4.754926, 6.146268, 18.242371], [3.397861, 0.258945, 18.911232], [4.75822, 2.535491, 19.520164], [3.397473, 4.785269, 20.152378], [4.757363, 7.031662, 20.803486], [3.397721, 1.17714, 0.335796], [4.757455, 3.424193, 0.986787], [3.397395, 5.677122, 1.620706], [4.757723, 7.951089, 2.23288], [3.398822, 2.062437, 2.897404], [4.76331, 4.294411, 3.553924], [3.393892, 6.623511, 4.141854], [4.76167, 0.647302, 4.753948], [4.761324, 3.462388, 15.294179], [3.398496, 5.648064, 14.685854], [4.756156, 7.978684, 14.124823], [3.394439, 2.049294, 13.448112], [4.752658, 4.323307, 12.776614], [3.391955, 6.590124, 12.158659], [4.767367, 0.697152, 11.552439], [3.393647, 2.936557, 10.880845], [4.762997, 5.237717, 10.248001], [3.388162, 7.475742, 9.588314], [4.772082, 1.560219, 8.975465], [3.385893, 3.854836, 8.354826], [4.724383, 6.113755, 7.692299], [3.387265, 0.184365, 7.013363], [4.776523, 2.538078, 6.466372], [3.383027, 4.678993, 5.828845], [6.116289, 7.557393, 16.391027], [7.474687, 1.580642, 17.01192], [6.116289, 3.928886, 17.556485], [7.477652, 6.146268, 18.242371], [6.116289, 0.256794, 18.913764], [7.474359, 2.535491, 19.520164], [6.116289, 4.785708, 20.149211], [7.475215, 7.031662, 20.803486], [6.116289, 1.17864, 0.335603], [7.475123, 3.424193, 0.986787], [6.116289, 5.680598, 1.612605], [7.474855, 7.951089, 2.23288], [6.116289, 2.063383, 2.89884], [7.469268, 4.294411, 3.553924], [6.116289, 6.615636, 4.138085], [7.470908, 0.647302, 4.753948], [7.471254, 3.462388, 15.294179], [6.116289, 5.64621, 14.685789], [7.476422, 7.978684, 14.124823], [6.116289, 2.050815, 13.443965], [7.47992, 4.323307, 12.776614], [6.116289, 6.59267, 12.166838], [7.465211, 0.697152, 11.552439], [6.116289, 2.946284, 10.887104], [7.469581, 5.237717, 10.248001], [6.116289, 7.480162, 9.587788], [7.460496, 1.560219, 8.975465], [6.116289, 3.859538, 8.363925], [7.508195, 6.113755, 7.692299], [6.116289, 0.168695, 7.01249], [7.456056, 2.538078, 6.466372], [6.116289, 4.700971, 5.840934]]}}, {"cell": "clean Σ5(100) twist boundary", "k_mesh": [4, 4, 2], "energy_eV": -1194859.4701847893, "stress_GPa": [[1.1588, 0.0, -0.0], [0.0, 1.1588, -0.0], [-0.0, -0.0, -0.0754]], "total_site_moment_bohr_magnetons": 0.0, "start_made_by": "relaxation in the learned potential PET-OMat", "start_angstrom": {"symbols": ["Ir", "Ir", "Ir", "Ir", "Ir", "Ir", "Ir", "Ir", "Ir", "Ir", "Ir", "Ir", "Ir", "Ir", "Ir", "Ir", "Ir", "Ir", "Ir", "Ir", "Ir", "Ir", "Ir", "Ir", "Ir", "Ir", "Ir", "Ir", "Ir", "Ir", "Ir", "Ir", "Ir", "Ir", "Ir", "Ir", "Ir", "Ir", "Ir", "Ir", "Ir", "Ir", "Ir", "Ir", "Ir", "Ir", "Ir", "Ir", "Ir", "Ir", "Ir", "Ir", "Ir", "Ir", "Ir", "Ir", "Ir", "Ir", "Ir", "Ir", "Ir", "Ir", "Ir", "Ir", "Ir", "Ir", "Ir", "Ir", "Ir", "Ir", "Ir", "Ir", "Ir", "Ir", "Ir", "Ir", "Ir", "Ir", "Ir", "Ir", "Ir", "Ir", "Ir", "Ir", "Ir", "Ir", "Ir", "Ir", "Ir", "Ir", "Ir", "Ir", "Ir", "Ir", "Ir", "Ir", "Ir", "Ir", "Ir", "Ir"], "cell": [[8.154992, -2.718331, 0.0], [2.718331, 8.154992, 0.0], [0.0, 0.0, 19.742347]], "positions": [[7.869283, 2.595822, 15.988412], [2.447901, 2.577723, 15.988412], [2.449311, 5.312743, 15.67118], [10.605713, 5.329432, 15.988412], [7.902661, -0.125328, 15.988412], [9.24627, 3.935602, 17.812352], [3.807344, 3.971553, 17.812352], [6.508831, 1.234114, 17.812352], [1.090146, 1.235247, 17.849702], [9.263113, 1.236379, 17.812352], [10.581943, 5.308382, 0.010557], [7.881611, -0.101558, 0.010557], [7.890333, 2.572052, 0.010557], [2.471671, 2.598773, 0.010557], [2.449311, 5.312743, 0.010557], [1.090146, 1.235247, 1.913758], [9.263113, 1.236379, 1.951109], [9.24627, 3.935602, 1.951109], [3.807344, 3.971553, 1.951109], [6.508831, 1.234114, 1.951109], [2.447901, 2.577723, 3.775049], [2.449311, 5.312743, 4.09228], [5.169051, 2.611102, 3.775049], [7.902661, -0.125328, 3.775049], [7.869283, 2.595822, 3.775049], [8.715669, 2.313693, 13.646222], [2.73003, 3.424109, 13.646222], [10.323584, 4.483046, 13.646222], [7.056275, 0.1568, 13.646222], [1.090146, 1.235247, 13.963454], [2.449311, 5.312743, 11.784931], [4.635667, 3.695446, 11.822282], [6.784939, 2.062438, 11.822282], [8.987006, 0.408056, 11.822282], [8.417947, 4.211709, 11.822282], [7.087378, 0.163186, 9.88173], [1.090146, 1.235247, 9.88173], [8.684567, 2.307308, 9.88173], [2.736415, 3.393007, 9.88173], [10.317198, 4.514148, 9.88173], [8.987006, 0.408056, 7.941179], [2.981285, 1.493379, 7.941179], [2.449311, 5.312743, 7.978529], [4.635667, 3.695446, 7.941179], [6.784939, 2.062438, 7.941179], [2.73003, 3.424109, 6.117239], [10.323584, 4.483046, 6.117239], [7.056275, 0.1568, 6.117239], [1.090146, 1.235247, 5.800007], [8.715669, 2.313693, 6.117239], [2.432621, -0.122508, 15.988412], [7.884562, 5.296053, 15.988412], [5.167641, -0.123918, 15.67118], [5.169051, 2.611102, 15.988412], [5.184331, 5.311333, 15.988412], [3.809609, 1.217271, 17.812352], [6.525674, -1.465108, 17.812352], [3.7905, 6.670776, 17.812352], [6.526807, 3.953578, 17.849702], [6.544783, 6.673041, 17.812352], [5.145281, 2.590051, 0.010557], [5.163281, 5.335103, 0.010557], [2.453672, -0.146278, 0.010557], [7.908332, 5.317104, 0.010557], [5.167641, -0.123918, 0.010557], [6.526807, 3.953578, 1.913758], [6.544783, 6.673041, 1.951109], [3.809609, 1.217271, 1.951109], [6.525674, -1.465108, 1.951109], [3.7905, 6.670776, 1.951109], [7.884562, 5.296053, 3.775049], [5.167641, -0.123918, 4.09228], [10.605713, 5.329432, 3.775049], [5.184331, 5.311333, 3.775049], [2.432621, -0.122508, 3.775049], [3.279008, -0.404637, 13.646222], [8.166691, 6.14244, 13.646222], [4.886923, 1.764716, 13.646222], [4.337945, 5.593462, 13.646222], [6.526807, 3.953578, 13.963454], [5.167641, -0.123918, 11.784931], [7.353997, -1.741215, 11.822282], [4.066608, 7.499099, 11.822282], [6.268675, 5.844717, 11.822282], [2.981285, 1.493379, 11.822282], [4.369047, 5.599847, 9.88173], [6.526807, 3.953578, 9.88173], [3.247905, -0.411023, 9.88173], [8.173077, 6.111337, 9.88173], [4.880537, 1.795818, 9.88173], [6.268675, 5.844717, 7.941179], [8.417947, 4.211709, 7.941179], [5.167641, -0.123918, 7.978529], [7.353997, -1.741215, 7.941179], [4.066608, 7.499099, 7.941179], [8.166691, 6.14244, 6.117239], [4.886923, 1.764716, 6.117239], [4.337945, 5.593462, 6.117239], [6.526807, 3.953578, 5.800007], [3.279008, -0.404637, 6.117239]]}, "relaxed_by_dft_angstrom": {"symbols": ["Ir", "Ir", "Ir", "Ir", "Ir", "Ir", "Ir", "Ir", "Ir", "Ir", "Ir", "Ir", "Ir", "Ir", "Ir", "Ir", "Ir", "Ir", "Ir", "Ir", "Ir", "Ir", "Ir", "Ir", "Ir", "Ir", "Ir", "Ir", "Ir", "Ir", "Ir", "Ir", "Ir", "Ir", "Ir", "Ir", "Ir", "Ir", "Ir", "Ir", "Ir", "Ir", "Ir", "Ir", "Ir", "Ir", "Ir", "Ir", "Ir", "Ir", "Ir", "Ir", "Ir", "Ir", "Ir", "Ir", "Ir", "Ir", "Ir", "Ir", "Ir", "Ir", "Ir", "Ir", "Ir", "Ir", "Ir", "Ir", "Ir", "Ir", "Ir", "Ir", "Ir", "Ir", "Ir", "Ir", "Ir", "Ir", "Ir", "Ir", "Ir", "Ir", "Ir", "Ir", "Ir", "Ir", "Ir", "Ir", "Ir", "Ir", "Ir", "Ir", "Ir", "Ir", "Ir", "Ir", "Ir", "Ir", "Ir", "Ir"], "cell": [[8.154992, -2.718331, 0.0], [2.718331, 8.154992, 0.0], [0.0, 0.0, 19.742347]], "positions": [[7.865153, 2.603709, 15.983726], [2.440014, 2.573593, 15.983726], [2.449311, 5.312743, 15.682297], [10.6136, 5.333562, 15.983726], [7.906791, -0.133215, 15.983726], [9.245065, 3.939714, 17.816156], [3.808549, 3.967441, 17.816156], [6.512943, 1.235319, 17.816156], [1.090145, 1.235247, 17.852716], [9.259001, 1.235174, 17.816156], [10.582597, 5.306765, 0.010557], [7.879994, -0.102212, 0.010557], [7.89195, 2.572706, 0.010557], [2.471017, 2.60039, 0.010557], [2.449311, 5.312743, 0.010557], [1.090145, 1.235247, 1.910745], [9.259001, 1.235174, 1.947305], [9.245065, 3.939714, 1.947305], [3.808549, 3.967441, 1.947305], [6.512943, 1.235319, 1.947305], [2.440014, 2.573593, 3.779735], [2.449311, 5.312743, 4.081163], [5.176938, 2.615231, 3.779735], [7.906791, -0.133215, 3.779735], [7.865153, 2.603709, 3.779735], [8.723705, 2.317525, 13.650908], [2.726198, 3.432145, 13.650908], [10.327416, 4.47501, 13.650908], [7.04824, 0.152968, 13.650908], [1.090145, 1.235247, 13.952337], [2.449311, 5.312743, 11.781919], [4.632236, 3.692879, 11.818478], [6.787506, 2.059006, 11.818478], [8.984439, 0.411487, 11.818478], [8.421378, 4.214276, 11.818478], [7.088279, 0.161693, 9.88173], [1.090145, 1.235247, 9.88173], [8.683665, 2.308801, 9.88173], [2.734922, 3.392105, 9.88173], [10.318692, 4.51505, 9.88173], [8.984439, 0.411487, 7.944983], [2.984717, 1.495946, 7.944983], [2.449311, 5.312743, 7.981542], [4.632236, 3.692879, 7.944983], [6.787506, 2.059006, 7.944983], [2.726198, 3.432145, 6.112553], [10.327416, 4.47501, 6.112553], [7.04824, 0.152968, 6.112553], [1.090145, 1.235247, 5.811124], [8.723705, 2.317525, 6.112553], [2.428492, -0.114621, 15.983726], [7.876675, 5.291924, 15.983726], [5.167641, -0.123918, 15.682297], [5.176938, 2.615231, 15.983726], [5.188461, 5.303446, 15.983726], [3.808404, 1.221383, 17.816156], [6.526879, -1.46922, 17.816156], [3.794613, 6.671981, 17.816156], [6.526807, 3.953578, 17.852716], [6.540671, 6.671836, 17.816156], [5.145935, 2.588434, 0.010557], [5.161664, 5.334449, 0.010557], [2.455289, -0.145625, 0.010557], [7.907679, 5.318721, 0.010557], [5.167641, -0.123918, 0.010557], [6.526807, 3.953578, 1.910745], [6.540671, 6.671836, 1.947305], [3.808404, 1.221383, 1.947305], [6.526879, -1.46922, 1.947305], [3.794613, 6.671981, 1.947305], [7.876675, 5.291924, 3.779735], [5.167641, -0.123918, 4.081163], [10.6136, 5.333562, 3.779735], [5.188461, 5.303446, 3.779735], [2.428492, -0.114621, 3.779735], [3.287043, -0.400805, 13.650908], [8.162859, 6.150475, 13.650908], [4.890755, 1.75668, 13.650908], [4.329909, 5.58963, 13.650908], [6.526807, 3.953578, 13.952337], [5.167641, -0.123918, 11.781919], [7.350566, -1.743783, 11.818478], [4.069175, 7.495668, 11.818478], [6.266108, 5.848149, 11.818478], [2.984717, 1.495946, 11.818478], [4.369949, 5.598354, 9.88173], [6.526807, 3.953578, 9.88173], [3.247004, -0.40953, 9.88173], [8.171584, 6.110436, 9.88173], [4.88203, 1.796719, 9.88173], [6.266108, 5.848149, 7.944983], [8.421378, 4.214276, 7.944983], [5.167641, -0.123918, 7.981542], [7.350566, -1.743783, 7.944983], [4.069175, 7.495668, 7.944983], [8.162859, 6.150475, 6.112553], [4.890755, 1.75668, 6.112553], [4.329909, 5.58963, 6.112553], [6.526807, 3.953578, 5.811124], [3.287043, -0.400805, 6.112553]]}}, {"cell": "Σ5(100) twist boundary with one W", "site": "in place of one Ir, 0.1 Å from site 3, with like sites only 2.70 Å apart, 12 neighbours at 2.63–2.79 Å and the next at 3.80", "energy_from_the_grain_eV": -0.243, "k_mesh": [4, 4, 2], "energy_eV": -1193309.592787978, "stress_GPa": [[0.7383, -0.0468, -0.2016], [-0.0468, 0.7413, -0.1435], [-0.2016, -0.1435, -0.1167]], "total_site_moment_bohr_magnetons": 0.0, "start_made_by": "relaxation in the learned potential PET-OMat", "start_angstrom": {"symbols": ["Ir", "Ir", "Ir", "Ir", "Ir", "Ir", "Ir", "Ir", "Ir", "Ir", "Ir", "Ir", "Ir", "Ir", "Ir", "Ir", "Ir", "Ir", "Ir", "Ir", "Ir", "Ir", "Ir", "Ir", "Ir", "Ir", "Ir", "Ir", "Ir", "Ir", "Ir", "Ir", "W", "Ir", "Ir", "Ir", "Ir", "Ir", "Ir", "Ir", "Ir", "Ir", "Ir", "Ir", "Ir", "Ir", "Ir", "Ir", "Ir", "Ir", "Ir", "Ir", "Ir", "Ir", "Ir", "Ir", "Ir", "Ir", "Ir", "Ir", "Ir", "Ir", "Ir", "Ir", "Ir", "Ir", "Ir", "Ir", "Ir", "Ir", "Ir", "Ir", "Ir", "Ir", "Ir", "Ir", "Ir", "Ir", "Ir", "Ir", "Ir", "Ir", "Ir", "Ir", "Ir", "Ir", "Ir", "Ir", "Ir", "Ir", "Ir", "Ir", "Ir", "Ir", "Ir", "Ir", "Ir", "Ir", "Ir", "Ir"], "cell": [[8.154992, -2.718331, 0.0], [2.718331, 8.154992, 0.0], [0.0, 0.0, 19.742347]], "positions": [[7.874149, 2.618716, 15.986395], [2.45271, 2.583991, 15.987767], [2.477289, 5.32759, 15.724963], [10.624668, 5.350416, 15.984903], [7.925042, -0.112627, 15.995307], [9.256528, 3.952047, 17.817792], [3.821628, 3.977369, 17.820766], [6.523351, 1.24744, 17.819707], [1.1029, 1.249484, 17.858258], [9.271714, 1.25206, 17.819968], [10.595134, 5.316826, 0.014742], [7.888419, -0.092034, 0.013827], [7.901335, 2.583922, 0.013917], [2.481767, 2.61267, 0.015223], [2.460326, 5.323903, 0.017033], [1.098714, 1.246684, 1.914551], [9.267174, 1.245343, 1.951393], [9.253788, 3.948675, 1.950594], [3.81857, 3.977273, 1.95185], [6.522854, 1.245079, 1.95238], [2.449368, 2.584479, 3.780788], [2.452234, 5.325589, 4.086979], [5.185456, 2.624165, 3.785484], [7.916315, -0.124344, 3.786891], [7.873571, 2.613202, 3.782981], [8.716992, 2.311428, 13.650874], [2.712373, 3.437804, 13.650399], [10.31579, 4.478276, 13.657415], [7.034985, 0.112625, 13.65542], [1.094575, 1.242297, 13.953558], [2.414957, 5.323404, 11.784584], [4.640665, 3.673663, 11.835589], [6.767512, 2.048945, 11.868483], [8.961581, 0.424482, 11.8195], [8.395553, 4.192577, 11.827417], [7.076528, 0.173175, 9.897913], [1.082214, 1.233368, 9.884079], [8.663909, 2.304774, 9.884934], [2.729318, 3.386306, 9.891488], [10.305948, 4.513443, 9.884226], [8.972077, 0.409337, 7.953421], [2.956451, 1.492933, 7.932023], [2.457198, 5.309125, 7.97819], [4.624781, 3.686956, 7.952926], [6.780002, 2.058567, 7.942314], [2.719296, 3.431855, 6.116221], [10.321398, 4.476451, 6.114043], [7.042918, 0.151405, 6.11824], [1.09237, 1.237759, 5.816082], [8.71884, 2.317029, 6.118598], [2.439863, -0.10016, 15.989825], [7.887544, 5.304439, 15.988191], [5.178378, -0.116203, 15.688792], [5.191563, 2.629355, 15.988226], [5.198054, 5.319091, 15.990809], [3.820805, 1.233295, 17.820591], [6.538779, -1.458338, 17.819328], [3.806307, 6.685751, 17.820506], [6.539755, 3.970118, 17.855104], [6.552725, 6.684813, 17.819045], [5.1575, 2.600855, 0.015034], [5.171783, 5.345889, 0.016475], [2.465329, -0.13448, 0.013704], [7.918951, 5.331163, 0.01507], [5.178787, -0.112121, 0.016088], [6.536132, 3.963623, 1.915026], [6.549252, 6.68255, 1.951605], [3.818467, 1.231644, 1.951106], [6.535832, -1.459904, 1.952236], [3.804046, 6.682297, 1.951409], [7.885135, 5.299951, 3.781985], [5.172518, -0.115247, 4.083068], [10.623004, 5.343398, 3.784083], [5.196344, 5.313393, 3.78666], [2.437824, -0.103793, 3.780508], [3.277722, -0.425325, 13.65196], [8.145802, 6.138639, 13.642917], [4.863927, 1.736642, 13.667781], [4.307119, 5.583883, 13.658293], [6.517737, 3.947535, 13.915386], [5.169154, -0.117269, 11.783056], [7.357106, -1.734567, 11.820303], [4.058748, 7.489187, 11.822974], [6.243045, 5.822555, 11.820505], [2.98948, 1.479545, 11.826488], [4.357181, 5.589504, 9.890293], [6.517975, 3.938828, 9.891878], [3.23912, -0.415847, 9.887893], [8.164846, 6.108946, 9.890567], [4.887845, 1.793551, 9.899867], [6.260845, 5.858943, 7.943806], [8.412124, 4.212539, 7.950672], [5.160245, -0.123354, 7.98834], [7.346485, -1.762928, 7.934629], [4.064803, 7.488007, 7.951057], [8.157058, 6.151425, 6.115379], [4.881444, 1.755343, 6.115974], [4.320804, 5.584414, 6.116618], [6.521951, 3.954839, 5.817725], [3.282004, -0.410917, 6.114303]]}, "relaxed_by_dft_angstrom": {"symbols": ["Ir", "Ir", "Ir", "Ir", "Ir", "Ir", "Ir", "Ir", "Ir", "Ir", "Ir", "Ir", "Ir", "Ir", "Ir", "Ir", "Ir", "Ir", "Ir", "Ir", "Ir", "Ir", "Ir", "Ir", "Ir", "Ir", "Ir", "Ir", "Ir", "Ir", "Ir", "Ir", "W", "Ir", "Ir", "Ir", "Ir", "Ir", "Ir", "Ir", "Ir", "Ir", "Ir", "Ir", "Ir", "Ir", "Ir", "Ir", "Ir", "Ir", "Ir", "Ir", "Ir", "Ir", "Ir", "Ir", "Ir", "Ir", "Ir", "Ir", "Ir", "Ir", "Ir", "Ir", "Ir", "Ir", "Ir", "Ir", "Ir", "Ir", "Ir", "Ir", "Ir", "Ir", "Ir", "Ir", "Ir", "Ir", "Ir", "Ir", "Ir", "Ir", "Ir", "Ir", "Ir", "Ir", "Ir", "Ir", "Ir", "Ir", "Ir", "Ir", "Ir", "Ir", "Ir", "Ir", "Ir", "Ir", "Ir", "Ir"], "cell": [[8.154992, -2.718331, 0.0], [2.718331, 8.154992, 0.0], [0.0, 0.0, 19.742347]], "positions": [[7.882012, 2.618687, 15.988031], [2.459362, 2.584352, 15.986275], [2.478967, 5.329478, 15.712679], [10.626192, 5.35011, 15.9841], [7.927655, -0.107298, 15.99566], [9.258688, 3.952725, 17.817589], [3.824232, 3.980355, 17.820401], [6.525544, 1.250457, 17.820403], [1.105148, 1.250077, 17.856259], [9.276312, 1.25228, 17.821306], [10.597404, 5.318593, 0.013757], [7.892032, -0.090372, 0.014104], [7.902956, 2.585424, 0.014332], [2.483959, 2.613013, 0.015089], [2.461771, 5.324921, 0.015139], [1.101409, 1.247968, 1.914108], [9.269873, 1.247626, 1.952912], [9.256144, 3.950971, 1.950081], [3.820808, 3.978346, 1.952465], [6.524811, 1.247184, 1.950912], [2.452306, 2.586934, 3.780988], [2.452401, 5.325652, 4.083568], [5.187205, 2.624324, 3.785984], [7.91602, -0.121611, 3.786308], [7.874944, 2.614835, 3.783586], [8.716392, 2.309127, 13.651204], [2.708714, 3.433846, 13.648723], [10.315478, 4.479264, 13.655601], [7.035972, 0.116144, 13.656377], [1.089087, 1.237686, 13.953405], [2.407261, 5.321294, 11.784166], [4.636525, 3.669329, 11.833694], [6.758781, 2.050383, 11.889848], [8.963482, 0.425051, 11.819784], [8.388859, 4.190994, 11.826936], [7.073613, 0.171601, 9.894719], [1.080437, 1.231665, 9.8844], [8.659389, 2.303338, 9.882028], [2.728291, 3.384013, 9.888512], [10.301927, 4.515085, 9.885009], [8.968585, 0.408353, 7.955385], [2.95653, 1.49342, 7.934386], [2.454791, 5.308833, 7.977095], [4.625041, 3.685968, 7.952348], [6.777448, 2.05735, 7.944565], [2.718076, 3.42795, 6.117766], [10.321082, 4.480076, 6.113449], [7.043972, 0.147565, 6.118314], [1.093161, 1.233084, 5.810065], [8.718315, 2.314947, 6.120158], [2.43962, -0.100601, 15.986935], [7.88989, 5.304682, 15.98726], [5.177794, -0.116859, 15.6938], [5.195023, 2.629077, 15.99003], [5.197779, 5.318958, 15.989021], [3.822708, 1.231378, 17.818692], [6.541445, -1.454343, 17.817253], [3.80775, 6.687763, 17.820581], [6.545566, 3.971262, 17.855375], [6.556387, 6.684762, 17.817991], [5.158099, 2.602187, 0.012884], [5.173829, 5.346421, 0.015169], [2.467846, -0.134257, 0.013434], [7.921886, 5.333239, 0.015758], [5.181136, -0.110568, 0.014255], [6.537661, 3.965654, 1.915684], [6.551229, 6.683734, 1.950956], [3.821893, 1.232929, 1.950874], [6.537809, -1.45912, 1.951304], [3.804832, 6.683009, 1.95024], [7.886407, 5.301933, 3.782701], [5.174526, -0.113875, 4.087038], [10.624654, 5.343059, 3.782944], [5.196246, 5.317326, 3.787292], [2.441533, -0.100888, 3.778342], [3.270911, -0.425885, 13.650461], [8.14903, 6.139838, 13.644983], [4.858301, 1.736377, 13.674742], [4.3025, 5.585064, 13.656876], [6.51295, 3.949886, 13.91805], [5.17112, -0.118144, 11.784992], [7.351955, -1.729224, 11.819888], [4.055419, 7.486729, 11.82061], [6.24885, 5.814256, 11.826132], [2.991272, 1.479519, 11.826303], [4.355207, 5.588522, 9.893586], [6.514311, 3.933565, 9.892116], [3.236188, -0.421865, 9.886639], [8.1602, 6.104428, 9.889916], [4.886528, 1.789556, 9.896102], [6.259298, 5.857218, 7.940198], [8.408203, 4.209148, 7.950413], [5.158813, -0.121745, 7.987508], [7.343063, -1.762685, 7.936653], [4.062451, 7.487248, 7.953041], [8.157156, 6.15, 6.117014], [4.87954, 1.755139, 6.114334], [4.318632, 5.586594, 6.117021], [6.521158, 3.953222, 5.823716], [3.276514, -0.413624, 6.114452]]}}, {"cell": "Σ5(100) twist boundary with one W", "site": "in place of one Ir, 0.0 Å from site 1, with like sites only 2.50 Å apart, 10 neighbours at 2.49–2.78 Å and the next at 3.44", "energy_from_the_grain_eV": 0.22, "k_mesh": [4, 4, 2], "energy_eV": -1193309.1295156183, "stress_GPa": [[0.7507, -0.0241, -0.1669], [-0.0241, 0.7952, -0.1256], [-0.1669, -0.1256, -0.3124]], "total_site_moment_bohr_magnetons": 0.0, "start_made_by": "relaxation in the learned potential PET-OMat", "start_angstrom": {"symbols": ["Ir", "Ir", "Ir", "Ir", "Ir", "Ir", "Ir", "Ir", "Ir", "Ir", "Ir", "Ir", "Ir", "Ir", "Ir", "Ir", "Ir", "Ir", "Ir", "Ir", "Ir", "Ir", "Ir", "Ir", "Ir", "Ir", "Ir", "Ir", "Ir", "Ir", "Ir", "Ir", "Ir", "Ir", "Ir", "Ir", "Ir", "Ir", "Ir", "Ir", "Ir", "Ir", "Ir", "Ir", "Ir", "Ir", "Ir", "W", "Ir", "Ir", "Ir", "Ir", "Ir", "Ir", "Ir", "Ir", "Ir", "Ir", "Ir", "Ir", "Ir", "Ir", "Ir", "Ir", "Ir", "Ir", "Ir", "Ir", "Ir", "Ir", "Ir", "Ir", "Ir", "Ir", "Ir", "Ir", "Ir", "Ir", "Ir", "Ir", "Ir", "Ir", "Ir", "Ir", "Ir", "Ir", "Ir", "Ir", "Ir", "Ir", "Ir", "Ir", "Ir", "Ir", "Ir", "Ir", "Ir", "Ir", "Ir", "Ir"], "cell": [[8.154992, -2.718331, 0.0], [2.718331, 8.154992, 0.0], [0.0, 0.0, 19.742347]], "positions": [[7.864447, 2.603282, 15.989147], [2.437808, 2.574379, 15.988219], [2.449416, 5.315526, 15.686548], [10.612064, 5.335518, 15.989142], [7.9072, -0.132941, 15.988374], [9.243264, 3.939782, 17.819303], [3.807659, 3.968523, 17.819236], [6.511305, 1.234572, 17.820289], [1.087883, 1.234243, 17.857157], [9.257624, 1.234561, 17.821481], [10.580101, 5.30485, 0.014736], [7.878743, -0.103552, 0.016574], [7.890275, 2.572097, 0.016147], [2.46872, 2.600924, 0.013171], [2.447847, 5.3129, 0.014162], [1.102623, 1.220493, 1.906198], [9.265148, 1.242017, 1.94582], [9.240728, 3.939344, 1.955784], [3.805745, 3.96505, 1.952934], [6.511215, 1.231901, 1.943622], [2.43419, 2.572389, 3.787548], [2.443625, 5.323309, 4.082119], [5.172031, 2.611574, 3.77745], [7.893743, -0.134857, 3.769213], [7.852306, 2.594165, 3.789596], [8.726057, 2.323557, 13.658651], [2.727432, 3.438169, 13.655854], [10.334795, 4.483101, 13.655182], [7.05151, 0.158589, 13.656674], [1.095051, 1.238928, 13.958027], [2.450075, 5.319244, 11.790971], [4.632634, 3.696541, 11.825004], [6.790874, 2.065654, 11.822357], [8.987352, 0.417951, 11.822238], [8.423248, 4.220624, 11.829592], [7.094153, 0.168444, 9.895248], [1.088555, 1.244617, 9.88382], [8.685629, 2.315054, 9.887955], [2.7589, 3.402869, 9.901691], [10.322263, 4.49825, 9.913118], [8.977914, 0.423624, 7.939675], [2.989762, 1.504803, 7.954633], [2.450747, 5.328685, 7.993355], [4.637128, 3.693067, 7.945991], [6.794256, 2.053726, 7.934338], [2.713771, 3.452582, 6.112702], [10.341596, 4.49795, 6.118528], [7.044634, 0.169005, 6.101471], [1.069736, 1.264865, 5.831776], [8.737759, 2.328176, 6.118127], [2.427818, -0.115057, 15.988095], [7.876144, 5.292452, 15.987956], [5.168151, -0.122398, 15.686706], [5.174908, 2.614958, 15.989191], [5.189774, 5.303099, 15.987605], [3.806577, 1.221661, 17.819361], [6.524865, -1.469257, 17.820967], [3.791269, 6.669582, 17.818713], [6.525583, 3.953041, 17.856019], [6.536711, 6.6723, 17.821325], [5.142334, 2.588563, 0.012307], [5.158504, 5.332126, 0.01363], [2.453893, -0.147068, 0.011215], [7.903816, 5.315708, 0.012729], [5.165229, -0.12523, 0.014916], [6.523276, 3.949663, 1.914237], [6.528829, 6.66461, 1.943711], [3.80244, 1.220332, 1.952322], [6.519057, -1.473874, 1.943733], [3.790759, 6.670402, 1.955609], [7.868595, 5.29119, 3.781827], [5.176525, -0.125055, 4.091044], [10.60886, 5.340523, 3.780421], [5.187926, 5.300125, 3.786495], [2.429938, -0.117573, 3.788999], [3.293498, -0.396543, 13.655985], [8.16697, 6.156796, 13.658711], [4.892388, 1.761125, 13.655888], [4.333101, 5.596011, 13.657807], [6.525623, 3.95511, 13.953632], [5.172424, -0.116679, 11.784937], [7.354495, -1.737805, 11.822313], [4.076537, 7.506074, 11.824221], [6.271967, 5.853069, 11.825734], [2.987963, 1.501902, 11.824871], [4.374161, 5.607121, 9.889477], [6.532852, 3.984545, 9.908605], [3.234592, -0.400693, 9.901554], [8.184701, 6.120653, 9.883898], [4.890625, 1.804687, 9.884289], [6.272601, 5.851728, 7.959539], [8.429683, 4.227396, 7.952355], [5.188508, -0.114439, 7.982182], [7.362809, -1.704957, 7.916625], [4.075342, 7.506233, 7.955863], [8.166253, 6.164367, 6.112563], [4.891482, 1.752489, 6.113286], [4.334726, 5.597521, 6.122268], [6.516425, 3.928048, 5.819925], [3.299437, -0.405298, 6.118913]]}, "relaxed_by_dft_angstrom": {"symbols": ["Ir", "Ir", "Ir", "Ir", "Ir", "Ir", "Ir", "Ir", "Ir", "Ir", "Ir", "Ir", "Ir", "Ir", "Ir", "Ir", "Ir", "Ir", "Ir", "Ir", "Ir", "Ir", "Ir", "Ir", "Ir", "Ir", "Ir", "Ir", "Ir", "Ir", "Ir", "Ir", "Ir", "Ir", "Ir", "Ir", "Ir", "Ir", "Ir", "Ir", "Ir", "Ir", "Ir", "Ir", "Ir", "Ir", "Ir", "W", "Ir", "Ir", "Ir", "Ir", "Ir", "Ir", "Ir", "Ir", "Ir", "Ir", "Ir", "Ir", "Ir", "Ir", "Ir", "Ir", "Ir", "Ir", "Ir", "Ir", "Ir", "Ir", "Ir", "Ir", "Ir", "Ir", "Ir", "Ir", "Ir", "Ir", "Ir", "Ir", "Ir", "Ir", "Ir", "Ir", "Ir", "Ir", "Ir", "Ir", "Ir", "Ir", "Ir", "Ir", "Ir", "Ir", "Ir", "Ir", "Ir", "Ir", "Ir", "Ir"], "cell": [[8.154992, -2.718331, 0.0], [2.718331, 8.154992, 0.0], [0.0, 0.0, 19.742347]], "positions": [[7.861337, 2.600625, 15.987073], [2.433498, 2.574396, 15.989993], [2.449203, 5.312642, 15.687835], [10.609457, 5.33369, 15.989012], [7.901736, -0.135107, 15.990302], [9.239124, 3.938408, 17.818441], [3.801949, 3.967656, 17.817914], [6.507222, 1.232493, 17.819542], [1.084594, 1.232057, 17.858328], [9.253085, 1.233452, 17.821679], [10.575544, 5.303764, 0.014988], [7.874128, -0.10507, 0.017915], [7.88557, 2.570404, 0.015807], [2.46388, 2.599718, 0.01491], [2.442193, 5.311486, 0.015964], [1.096676, 1.220208, 1.9092], [9.263808, 1.239889, 1.945123], [9.234779, 3.939236, 1.955362], [3.802033, 3.965359, 1.95278], [6.503447, 1.232162, 1.944434], [2.431397, 2.574264, 3.786149], [2.44215, 5.31642, 4.083919], [5.165309, 2.611338, 3.778584], [7.874598, -0.131362, 3.767855], [7.850768, 2.58836, 3.78953], [8.729123, 2.326018, 13.658202], [2.736401, 3.435152, 13.657216], [10.337099, 4.481738, 13.656008], [7.057545, 0.161548, 13.656898], [1.101363, 1.238392, 13.954454], [2.457552, 5.314795, 11.794517], [4.641149, 3.697445, 11.826888], [6.796291, 2.068031, 11.820257], [8.989559, 0.419805, 11.822737], [8.428542, 4.22233, 11.826675], [7.09789, 0.171618, 9.892008], [1.093191, 1.245728, 9.884397], [8.69272, 2.315395, 9.88675], [2.764666, 3.404312, 9.901814], [10.327089, 4.499533, 9.914942], [8.985852, 0.423057, 7.940325], [2.993781, 1.505394, 7.95669], [2.452203, 5.329478, 7.99248], [4.642267, 3.698963, 7.946995], [6.794649, 2.060539, 7.926948], [2.714523, 3.454365, 6.110373], [10.34664, 4.501013, 6.118757], [7.058952, 0.162789, 6.102131], [1.067906, 1.270903, 5.831082], [8.733892, 2.337781, 6.123618], [2.424081, -0.117442, 15.98712], [7.873095, 5.291924, 15.98822], [5.16412, -0.124587, 15.684942], [5.170537, 2.613066, 15.990122], [5.183501, 5.302632, 15.9906], [3.802719, 1.21946, 17.819234], [6.521242, -1.470987, 17.822732], [3.785909, 6.667388, 17.820253], [6.520988, 3.950939, 17.854961], [6.533491, 6.670197, 17.822122], [5.136619, 2.585977, 0.011661], [5.15397, 5.330784, 0.013639], [2.449722, -0.150001, 0.011892], [7.898106, 5.312008, 0.013187], [5.159784, -0.127562, 0.012808], [6.517802, 3.946985, 1.914448], [6.527166, 6.663093, 1.946948], [3.796828, 1.215813, 1.951866], [6.511773, -1.474082, 1.945717], [3.787199, 6.66908, 1.958412], [7.862778, 5.284391, 3.783373], [5.173012, -0.13022, 4.080678], [10.599122, 5.336448, 3.777865], [5.184696, 5.298802, 3.788008], [2.421819, -0.111589, 3.795652], [3.298386, -0.392503, 13.6578], [8.171078, 6.157822, 13.659581], [4.896831, 1.765212, 13.653199], [4.340757, 5.599025, 13.657158], [6.529676, 3.959184, 13.954385], [5.180696, -0.113825, 11.783682], [7.358898, -1.735955, 11.821536], [4.077159, 7.509259, 11.829191], [6.276758, 5.858218, 11.827657], [2.994133, 1.504251, 11.822085], [4.379877, 5.609419, 9.889591], [6.538587, 3.985459, 9.905928], [3.23706, -0.400144, 9.90154], [8.186371, 6.12282, 9.882744], [4.89473, 1.806641, 9.880242], [6.278339, 5.857101, 7.956642], [8.435011, 4.228587, 7.95608], [5.1908, -0.114748, 7.98159], [7.372691, -1.706809, 7.91488], [4.079299, 7.510227, 7.953173], [8.175696, 6.166459, 6.110013], [4.892395, 1.754264, 6.114528], [4.337898, 5.601405, 6.122366], [6.518158, 3.921557, 5.825096], [3.312793, -0.406639, 6.112571]]}}, {"cell": "Σ5(100) twist boundary with one W", "site": "in place of one Ir, 0.1 Å from site 2, 12 neighbours at 2.73–2.85 Å and the next at 3.82", "energy_from_the_grain_eV": 0.222, "k_mesh": [4, 4, 2], "energy_eV": -1193309.1269426395, "stress_GPa": [[0.8992, 0.0, -0.0], [0.0, 0.8992, -0.0], [-0.0, -0.0, -0.4885]], "total_site_moment_bohr_magnetons": 0.0, "start_made_by": "relaxation in the learned potential PET-OMat", "start_angstrom": {"symbols": ["Ir", "Ir", "Ir", "Ir", "Ir", "Ir", "Ir", "Ir", "Ir", "Ir", "Ir", "Ir", "Ir", "Ir", "Ir", "Ir", "Ir", "Ir", "Ir", "Ir", "Ir", "Ir", "Ir", "Ir", "Ir", "Ir", "Ir", "Ir", "Ir", "Ir", "Ir", "Ir", "Ir", "Ir", "Ir", "Ir", "Ir", "Ir", "Ir", "Ir", "Ir", "Ir", "Ir", "Ir", "Ir", "Ir", "Ir", "Ir", "W", "Ir", "Ir", "Ir", "Ir", "Ir", "Ir", "Ir", "Ir", "Ir", "Ir", "Ir", "Ir", "Ir", "Ir", "Ir", "Ir", "Ir", "Ir", "Ir", "Ir", "Ir", "Ir", "Ir", "Ir", "Ir", "Ir", "Ir", "Ir", "Ir", "Ir", "Ir", "Ir", "Ir", "Ir", "Ir", "Ir", "Ir", "Ir", "Ir", "Ir", "Ir", "Ir", "Ir", "Ir", "Ir", "Ir", "Ir", "Ir", "Ir", "Ir", "Ir"], "cell": [[8.154992, -2.718331, 0.0], [2.718331, 8.154992, 0.0], [0.0, 0.0, 19.742347]], "positions": [[7.866228, 2.60793, 15.987907], [2.441159, 2.576732, 15.987263], [2.450028, 5.316212, 15.686647], [10.613889, 5.337361, 15.987263], [7.907839, -0.129318, 15.987263], [9.244084, 3.945989, 17.820911], [3.810965, 3.968104, 17.820911], [6.516467, 1.240487, 17.820911], [1.090862, 1.238716, 17.855324], [9.260423, 1.239405, 17.818198], [10.58219, 5.309557, 0.012661], [7.880034, -0.097619, 0.012661], [7.896016, 2.578373, 0.014147], [2.472859, 2.604536, 0.012661], [2.450028, 5.316212, 0.010845], [1.090862, 1.238716, 1.903452], [9.259373, 1.235875, 1.951273], [9.23648, 3.932603, 1.941419], [3.818568, 3.98149, 1.941419], [6.503081, 1.24809, 1.941419], [2.426941, 2.566003, 3.780013], [2.450028, 5.316212, 4.087503], [5.171846, 2.618305, 3.782806], [7.918568, -0.143536, 3.780013], [7.866265, 2.601369, 3.782806], [8.721462, 2.319776, 13.655425], [2.726269, 3.437538, 13.656465], [10.328779, 4.476555, 13.656465], [7.047034, 0.15579, 13.656465], [1.090862, 1.238716, 13.955761], [2.450028, 5.316212, 11.787812], [4.632532, 3.694888, 11.825783], [6.789683, 2.062053, 11.825783], [8.985781, 0.415492, 11.822759], [8.422516, 4.219205, 11.825783], [7.09236, 0.165857, 9.887163], [1.090862, 1.238716, 9.899727], [8.684769, 2.330251, 9.900766], [2.736333, 3.392209, 9.887163], [10.318715, 4.521884, 9.887163], [8.986928, 0.39759, 7.938952], [2.968068, 1.497644, 7.938952], [2.450028, 5.316212, 7.98649], [4.628424, 3.697209, 7.95183], [6.787362, 2.057946, 7.95183], [2.716563, 3.431578, 6.115688], [10.338485, 4.482515, 6.115688], [7.052993, 0.146084, 6.115688], [1.090862, 1.238716, 5.905239], [8.715524, 2.3066, 6.113932], [2.428879, -0.11158, 15.987263], [7.87664, 5.295751, 15.987907], [5.168358, -0.12045, 15.686647], [5.178407, 2.618341, 15.987907], [5.18882, 5.306163, 15.987907], [3.809884, 1.224148, 17.818198], [6.526833, -1.465047, 17.818198], [3.794625, 6.674687, 17.818198], [6.527524, 3.957046, 17.854544], [6.538581, 6.673606, 17.820911], [5.148851, 2.588554, 0.014147], [5.159032, 5.335718, 0.014147], [2.456683, -0.14328, 0.012661], [7.906197, 5.325539, 0.014147], [5.168358, -0.12045, 0.010845], [6.527524, 3.957046, 1.918787], [6.551967, 6.666003, 1.941419], [3.806354, 1.225197, 1.951273], [6.530363, -1.466096, 1.951273], [3.795675, 6.678217, 1.951273], [7.883201, 5.295787, 3.782806], [5.168358, -0.12045, 4.087503], [10.628107, 5.34809, 3.780013], [5.188783, 5.312724, 3.782806], [2.41815, -0.097362, 3.780013], [3.289684, -0.396689, 13.656465], [8.164794, 6.150983, 13.655425], [4.890254, 1.763109, 13.655425], [4.333586, 5.594317, 13.655425], [6.527524, 3.957046, 13.960481], [5.168358, -0.12045, 11.787812], [7.350747, -1.73969, 11.822759], [4.069267, 7.4986, 11.822759], [6.265365, 5.852039, 11.825783], [2.985971, 1.498791, 11.822759], [4.370279, 5.583842, 9.900766], [6.527524, 3.957046, 9.887508], [3.244357, -0.406756, 9.887163], [8.15432, 6.114292, 9.900766], [4.900728, 1.799801, 9.900766], [6.267686, 5.856146, 7.95183], [8.426624, 4.216883, 7.95183], [5.168358, -0.12045, 7.98649], [7.36865, -1.738543, 7.938952], [4.06812, 7.516503, 7.938952], [8.177969, 6.145045, 6.113932], [4.877079, 1.769047, 6.113932], [4.339524, 5.607493, 6.113932], [6.527524, 3.957046, 5.814673], [3.283724, -0.386983, 6.115688]]}, "relaxed_by_dft_angstrom": {"symbols": ["Ir", "Ir", "Ir", "Ir", "Ir", "Ir", "Ir", "Ir", "Ir", "Ir", "Ir", "Ir", "Ir", "Ir", "Ir", "Ir", "Ir", "Ir", "Ir", "Ir", "Ir", "Ir", "Ir", "Ir", "Ir", "Ir", "Ir", "Ir", "Ir", "Ir", "Ir", "Ir", "Ir", "Ir", "Ir", "Ir", "Ir", "Ir", "Ir", "Ir", "Ir", "Ir", "Ir", "Ir", "Ir", "Ir", "Ir", "Ir", "W", "Ir", "Ir", "Ir", "Ir", "Ir", "Ir", "Ir", "Ir", "Ir", "Ir", "Ir", "Ir", "Ir", "Ir", "Ir", "Ir", "Ir", "Ir", "Ir", "Ir", "Ir", "Ir", "Ir", "Ir", "Ir", "Ir", "Ir", "Ir", "Ir", "Ir", "Ir", "Ir", "Ir", "Ir", "Ir", "Ir", "Ir", "Ir", "Ir", "Ir", "Ir", "Ir", "Ir", "Ir", "Ir", "Ir", "Ir", "Ir", "Ir", "Ir", "Ir"], "cell": [[8.154992, -2.718331, 0.0], [2.718331, 8.154992, 0.0], [0.0, 0.0, 19.742347]], "positions": [[7.86842, 2.607937, 15.98948], [2.442731, 2.576332, 15.986408], [2.450028, 5.316212, 15.687363], [10.612317, 5.337761, 15.986408], [7.908238, -0.127747, 15.986408], [9.244929, 3.944987, 17.820591], [3.810119, 3.969106, 17.820591], [6.515465, 1.239642, 17.820591], [1.090862, 1.238716, 17.853133], [9.260673, 1.238889, 17.81863], [10.582699, 5.310588, 0.012722], [7.881066, -0.098129, 0.012722], [7.895375, 2.576492, 0.013418], [2.472349, 2.603504, 0.012722], [2.450028, 5.316212, 0.013304], [1.090862, 1.238716, 1.910459], [9.261715, 1.23884, 1.952445], [9.237067, 3.936002, 1.940181], [3.817981, 3.97809, 1.940181], [6.50648, 1.247503, 1.940181], [2.428142, 2.570316, 3.777412], [2.450028, 5.316212, 4.089755], [5.176986, 2.616625, 3.783631], [7.914255, -0.142336, 3.777412], [7.867946, 2.606508, 3.783631], [8.720729, 2.321679, 13.655711], [2.725822, 3.437434, 13.655342], [10.329226, 4.476659, 13.655342], [7.047136, 0.155344, 13.655342], [1.090862, 1.238716, 13.958009], [2.450028, 5.316212, 11.785813], [4.632991, 3.691731, 11.826526], [6.792839, 2.062514, 11.826526], [8.986915, 0.415078, 11.821644], [8.422057, 4.222362, 11.826526], [7.09036, 0.167351, 9.885898], [1.090862, 1.238716, 9.898756], [8.684651, 2.330698, 9.902113], [2.737829, 3.394211, 9.885898], [10.317219, 4.519882, 9.885898], [8.989872, 0.396063, 7.937032], [2.966541, 1.494698, 7.937032], [2.450028, 5.316212, 7.985821], [4.628325, 3.700786, 7.95028], [6.783784, 2.057848, 7.95028], [2.71471, 3.428169, 6.116237], [10.340338, 4.485924, 6.116237], [7.056401, 0.144232, 6.116237], [1.090862, 1.238716, 5.914991], [8.712106, 2.300325, 6.114383], [2.428479, -0.113152, 15.986408], [7.876634, 5.297943, 15.98948], [5.168358, -0.12045, 15.687363], [5.178414, 2.61615, 15.98948], [5.186628, 5.306156, 15.98948], [3.809367, 1.223898, 17.81863], [6.52735, -1.464797, 17.81863], [3.794375, 6.675204, 17.81863], [6.527524, 3.957046, 17.853737], [6.539583, 6.674451, 17.820591], [5.14697, 2.589196, 0.013418], [5.159673, 5.3376, 0.013418], [2.455651, -0.142771, 0.012722], [7.908078, 5.324897, 0.013418], [5.168358, -0.12045, 0.013304], [6.527524, 3.957046, 1.913324], [6.548568, 6.666589, 1.940181], [3.809318, 1.222855, 1.952445], [6.527399, -1.463754, 1.952445], [3.793333, 6.675252, 1.952445], [7.878062, 5.297468, 3.783631], [5.168358, -0.12045, 4.089755], [10.626906, 5.343777, 3.777412], [5.187102, 5.307584, 3.783631], [2.422462, -0.098564, 3.777412], [3.289581, -0.396243, 13.655342], [8.162892, 6.150252, 13.655711], [4.892156, 1.763841, 13.655711], [4.334319, 5.592414, 13.655711], [6.527524, 3.957046, 13.966115], [5.168358, -0.12045, 11.785813], [7.351161, -1.738555, 11.821644], [4.068133, 7.499014, 11.821644], [6.262209, 5.851579, 11.826526], [2.985556, 1.497655, 11.821644], [4.370397, 5.583394, 9.902113], [6.527524, 3.957046, 9.886536], [3.246357, -0.40825, 9.885898], [8.153872, 6.114174, 9.902113], [4.901176, 1.799919, 9.902113], [6.271264, 5.856245, 7.95028], [8.426723, 4.213307, 7.95028], [5.168358, -0.12045, 7.985821], [7.370176, -1.735598, 7.937032], [4.065176, 7.51803, 7.937032], [8.184246, 6.141628, 6.114383], [4.870802, 1.772465, 6.114383], [4.342942, 5.613768, 6.114383], [6.527524, 3.957046, 5.816032], [3.280316, -0.385132, 6.116237]]}}], "run_times": ["r²SCAN equation of state in the DFT code (1 atoms): 7 s on 16 vCPUs (AMD EPYC).", "vibrations with the learned potential PET-OMat (108 atoms): 88 s on 16 vCPUs (AMD EPYC).", "search for sites, and vibrations, with the learned potential PET-OMat, 4 runs (88 to 108 atoms): 115 to 297 s each on 16 vCPUs (AMD EPYC).", "r²SCAN relaxation, 14 runs (88 to 108 atoms): 32 to 983 s each on 16 vCPUs (AMD EPYC, Intel Xeon).", "search for the boundary's structure with the learned potential PET-OMat, 3 runs (88 to 100 atoms): 63 to 69 s each on 16 vCPUs (AMD EPYC)."]}